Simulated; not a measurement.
{"material": "Ta in Ir at 650 K", "family": "solutes at the grain boundaries of liners, plugs and other chip metals", "design": {"metal": "Ir", "solute": "Ta", "kelvin": 650}, "subject": "A solute's segregation to high-angle grain boundaries of a metal", "method": "The DFT code: r²SCAN with PAW at 420 eV and Gaussian smearing of 0.2 eV, extrapolated to none, with spin where the host is Co, and a starting spin on solutes that may keep one. One solute lies in a crystal of 96 to 128 atoms, or at one of three high-angle boundaries in a periodic bicrystal of 80 to 112. The learned potential PET-OMat (or PET-MAD, for Ti, and for O and F in Co, Mo and W) picks up to four sites at each, and DFT relaxes them. The boundaries' widths, the harmonic vibrations and the thermal expansion come from such a potential. White and Coghlan's isotherm combines the sites. Each energy is corrected, from DFT's stress, for the strain that the cell would release if the grain could swell or the boundary widen. The boundary's stiffness is the potential's.", "check_against_measurements": {"summary": "No usable free energy of one solute was found measured in any of these metals, so the checks are on others. On fourteen pairs in Cu, Ni, Al, Pt and Nb, the change between two solutes was 0.28 eV off, against 0.46 for predicting no change, and on ten in Fe it was 0.55 against 0.35, mostly since P and S were 1.1 and 0.7 eV too strong, with nearly every large change in the right direction. The measured values were about 0.6 of ours, so the error grows with the strength. Four pairs in hcp metals were checked, which is too few for a verdict. Ca and Y in Mg (−0.37 and −0.25 eV) were near the −0.32 and −0.27 that we derived from single boundaries' profiles (Mouhib 2024, whose own value from the peak is about −0.16, and Robson 2016). Co and Cr in Zr were too strong by 1.2 and 0.5 eV, against tracer diffusion's −0.07 and 0 (Corvalán Moya 2007), and the cause is unchecked. In an as-grown Ru film, which needn't be at equilibrium, one impurity that segregates in our calculation wasn't enriched at the boundaries (Wang and co-workers). Nothing checks the deepest site or the added volume, and the clean boundaries' energies, which the reports print, failed a check against hot metals, by threefold in W and Mo.", "properties": {"free energy of segregation to the boundaries": {"bar": "unchecked", "least_change_taken_as_resolved": "0.7 eV"}}, "failed": {"a clean boundary's energy": "an error in a change of 0.60 in the logarithm, against a bar of 0.30 and 0.50 for predicting no change"}}, "limits": "Three ordered boundaries stand for a polycrystal's. The sites fill independently, so solutes neither attract nor repel one another, beyond their own images 5 to 10 Å away. Whether the solute would dissolve or precipitate isn't tested. A site is set aside if the boundary rebuilds around it and stays so without the solute. In the small cell one grain can slide about 1 Å towards a solute. Such sites are kept, and their number is rough. A solute with no preference comes out near −0.05 eV, since the sites that are counted can make several monolayers. The boundaries in Ti, hcp Co and Au include twins or other boundaries of low energy, since some that are more general rebuild in the potential. r²SCAN in the DFT code gives hcp Co a fault of −75 mJ/m², against a measured 27 (Korner 1983), and magnetises Pd, which is held nonmagnetic here. The causes are unchecked. A solute with spin starts from one state in each cell, and no lower one is sought. In test cells of non-magnetic metals, of which only Cu's had a grain boundary, other starts lowered none by more than 0.13 eV, except Co in Au (0.7 eV). At the twist boundaries of Ti and hcp Co, the k-mesh lacks some of the cell's symmetry along its long axis, which the DFT code may warn of. The effect wasn't measured.", "values": [{"property": "volume that one dissolved atom adds", "value": 2.865, "unit": "Å³"}, {"property": "free energy of segregation to the boundaries", "value": -0.248, "unit": "eV"}, {"property": "segregation energy at the deepest site that was calculated", "value": -0.356, "unit": "eV"}], "free_energy_of_segregation_eV_by_kelvin": {"400": -0.266, "500": -0.258, "600": -0.251, "700": -0.245, "800": -0.24, "900": -0.236}, "report": "Ir is fcc here, with a = 3.844 Å and a bulk modulus of 377 GPa.\nIn the grain, Ta (in place of one Ir, 12 neighbours at 2.72 Å and the next at 3.84) changes the volume by +2.86 Å³, or +20% of one Ir atom's. The learned potential PET-OMat relaxed that cell, and r²SCAN relaxed it further.\nThe energy to move one Ta from the grain to each site, without vibrations, so that a negative one attracts it. The learned potential PET-OMat picked and first relaxed these sites, and r²SCAN in the DFT code relaxed them further wherever its forces asked for that. A site's number names a place in that clean boundary, and is the same for every solute in this metal. Its count can take in other sites that are nearly alike.\n  Σ5(210) tilt, clean 1.67 J/m² at 0 K:\n    -0.23 eV, counted as 6.1 sites/nm² (in place of one Ir, 0.1 Å from site 7, 12 neighbours at 2.61–2.85 Å and the next at 3.70)\n    -0.17 eV, counted as 6.1 sites/nm² (in place of one Ir, 0.1 Å from site 6, 12 neighbours at 2.62–2.90 Å and the next at 3.71)\n    -0.13 eV, counted as 6.1 sites/nm² (in place of one Ir, 0.0 Å from site 3, 12 neighbours at 2.79–2.90 Å and the next at 3.84)\n  Σ9(221) tilt, clean 1.33 J/m² at 0 K:\n    -0.36 eV, counted as 9.0 sites/nm² (in place of one Ir, 0.1 Å from site 6, with like sites only 2.70 Å apart, 12 neighbours at 2.65–2.79 Å and the next at 3.77)\n    -0.07 eV, counted as 9.0 sites/nm² (in place of one Ir, 0.2 Å from site 2, with like sites only 2.72 Å apart, 11 neighbours at 2.57–3.06 Å and the next at 3.66)\n    +0.07 eV, counted as 9.0 sites/nm² (in place of one Ir, 0.1 Å from site 4, with like sites only 2.72 Å apart, 11 neighbours at 2.68–2.77 Å and the next at 3.74)\n  Σ5(100) twist, clean 1.35 J/m² at 0 K:\n    -0.28 eV, counted as 21.7 sites/nm² (in place of one Ir, 0.1 Å from site 3, with like sites only 2.70 Å apart, 12 neighbours at 2.65–2.81 Å and the next at 3.78)\n    -0.17 eV, counted as 5.4 sites/nm² (in place of one Ir, 0.1 Å from site 2, 12 neighbours at 2.75–2.84 Å and the next at 3.81)\n    +0.18 eV, counted as 21.7 sites/nm² (in place of one Ir, 0.1 Å from site 1, with like sites only 2.50 Å apart, 10 neighbours at 2.51–2.76 Å and the next at 3.34)\nTo the three boundaries together, at 650 K and a quarter of a monolayer, the free energy of segregation is -0.25 eV. It would be -0.28 without the vibrations and thermal expansion, which are the learned potential's, on the structures that it relaxed.", "cells": [{"cell": "clean grain", "k_mesh": [6, 6, 6], "energy_eV": -1290461.7079003535, "stress_GPa": [[-0.1337, -0.0, -0.0], [-0.0, -0.1337, 0.0], [-0.0, 0.0, -0.1337]], "total_site_moment_bohr_magnetons": 0.0, "start_made_by": "the ideal lattice", "start_angstrom": {"symbols": ["Ir", "Ir", "Ir", "Ir", "Ir", "Ir", "Ir", "Ir", "Ir", "Ir", "Ir", "Ir", "Ir", "Ir", "Ir", "Ir", "Ir", "Ir", "Ir", "Ir", "Ir", "Ir", "Ir", "Ir", "Ir", "Ir", "Ir", "Ir", "Ir", "Ir", "Ir", "Ir", "Ir", "Ir", "Ir", "Ir", "Ir", "Ir", "Ir", "Ir", "Ir", "Ir", "Ir", "Ir", "Ir", "Ir", "Ir", "Ir", "Ir", "Ir", "Ir", "Ir", "Ir", "Ir", "Ir", "Ir", "Ir", "Ir", "Ir", "Ir", "Ir", "Ir", "Ir", "Ir", "Ir", "Ir", "Ir", "Ir", "Ir", "Ir", "Ir", "Ir", "Ir", "Ir", "Ir", "Ir", "Ir", "Ir", "Ir", "Ir", "Ir", "Ir", "Ir", "Ir", "Ir", "Ir", "Ir", "Ir", "Ir", "Ir", "Ir", "Ir", "Ir", "Ir", "Ir", "Ir", "Ir", "Ir", "Ir", "Ir", "Ir", "Ir", "Ir", "Ir", "Ir", "Ir", "Ir", "Ir"], "cell": [[11.5329, 0.0, 0.0], [0.0, 11.5329, 0.0], [0.0, 0.0, 11.5329]], "positions": [[0.0, 0.0, 0.0], [0.0, 1.92215, 1.92215], [1.92215, 0.0, 1.92215], [1.92215, 1.92215, 0.0], [0.0, 0.0, 3.8443], [0.0, 1.92215, 5.76645], [1.92215, 0.0, 5.76645], [1.92215, 1.92215, 3.8443], [0.0, 0.0, 7.6886], [0.0, 1.92215, 9.61075], [1.92215, 0.0, 9.61075], [1.92215, 1.92215, 7.6886], [0.0, 3.8443, 0.0], [0.0, 5.76645, 1.92215], [1.92215, 3.8443, 1.92215], [1.92215, 5.76645, 0.0], [0.0, 3.8443, 3.8443], [0.0, 5.76645, 5.76645], [1.92215, 3.8443, 5.76645], [1.92215, 5.76645, 3.8443], [0.0, 3.8443, 7.6886], [0.0, 5.76645, 9.61075], [1.92215, 3.8443, 9.61075], [1.92215, 5.76645, 7.6886], [0.0, 7.6886, 0.0], [0.0, 9.61075, 1.92215], [1.92215, 7.6886, 1.92215], [1.92215, 9.61075, 0.0], [0.0, 7.6886, 3.8443], [0.0, 9.61075, 5.76645], [1.92215, 7.6886, 5.76645], [1.92215, 9.61075, 3.8443], [0.0, 7.6886, 7.6886], [0.0, 9.61075, 9.61075], [1.92215, 7.6886, 9.61075], [1.92215, 9.61075, 7.6886], [3.8443, 0.0, 0.0], [3.8443, 1.92215, 1.92215], [5.76645, 0.0, 1.92215], [5.76645, 1.92215, 0.0], [3.8443, 0.0, 3.8443], [3.8443, 1.92215, 5.76645], [5.76645, 0.0, 5.76645], [5.76645, 1.92215, 3.8443], [3.8443, 0.0, 7.6886], [3.8443, 1.92215, 9.61075], [5.76645, 0.0, 9.61075], [5.76645, 1.92215, 7.6886], [3.8443, 3.8443, 0.0], [3.8443, 5.76645, 1.92215], [5.76645, 3.8443, 1.92215], [5.76645, 5.76645, 0.0], [3.8443, 3.8443, 3.8443], [3.8443, 5.76645, 5.76645], [5.76645, 3.8443, 5.76645], [5.76645, 5.76645, 3.8443], [3.8443, 3.8443, 7.6886], [3.8443, 5.76645, 9.61075], [5.76645, 3.8443, 9.61075], [5.76645, 5.76645, 7.6886], [3.8443, 7.6886, 0.0], [3.8443, 9.61075, 1.92215], [5.76645, 7.6886, 1.92215], [5.76645, 9.61075, 0.0], [3.8443, 7.6886, 3.8443], [3.8443, 9.61075, 5.76645], [5.76645, 7.6886, 5.76645], [5.76645, 9.61075, 3.8443], [3.8443, 7.6886, 7.6886], [3.8443, 9.61075, 9.61075], [5.76645, 7.6886, 9.61075], [5.76645, 9.61075, 7.6886], [7.6886, 0.0, 0.0], [7.6886, 1.92215, 1.92215], [9.61075, 0.0, 1.92215], [9.61075, 1.92215, 0.0], [7.6886, 0.0, 3.8443], [7.6886, 1.92215, 5.76645], [9.61075, 0.0, 5.76645], [9.61075, 1.92215, 3.8443], [7.6886, 0.0, 7.6886], [7.6886, 1.92215, 9.61075], [9.61075, 0.0, 9.61075], [9.61075, 1.92215, 7.6886], [7.6886, 3.8443, 0.0], [7.6886, 5.76645, 1.92215], [9.61075, 3.8443, 1.92215], [9.61075, 5.76645, 0.0], [7.6886, 3.8443, 3.8443], [7.6886, 5.76645, 5.76645], [9.61075, 3.8443, 5.76645], [9.61075, 5.76645, 3.8443], [7.6886, 3.8443, 7.6886], [7.6886, 5.76645, 9.61075], [9.61075, 3.8443, 9.61075], [9.61075, 5.76645, 7.6886], [7.6886, 7.6886, 0.0], [7.6886, 9.61075, 1.92215], [9.61075, 7.6886, 1.92215], [9.61075, 9.61075, 0.0], [7.6886, 7.6886, 3.8443], [7.6886, 9.61075, 5.76645], [9.61075, 7.6886, 5.76645], [9.61075, 9.61075, 3.8443], [7.6886, 7.6886, 7.6886], [7.6886, 9.61075, 9.61075], [9.61075, 7.6886, 9.61075], [9.61075, 9.61075, 7.6886]]}, "relaxed_by_dft_angstrom": {"symbols": ["Ir", "Ir", "Ir", "Ir", "Ir", "Ir", "Ir", "Ir", "Ir", "Ir", "Ir", "Ir", "Ir", "Ir", "Ir", "Ir", "Ir", "Ir", "Ir", "Ir", "Ir", "Ir", "Ir", "Ir", "Ir", "Ir", "Ir", "Ir", "Ir", "Ir", "Ir", "Ir", "Ir", "Ir", "Ir", "Ir", "Ir", "Ir", "Ir", "Ir", "Ir", "Ir", "Ir", "Ir", "Ir", "Ir", "Ir", "Ir", "Ir", "Ir", "Ir", "Ir", "Ir", "Ir", "Ir", "Ir", "Ir", "Ir", "Ir", "Ir", "Ir", "Ir", "Ir", "Ir", "Ir", "Ir", "Ir", "Ir", "Ir", "Ir", "Ir", "Ir", "Ir", "Ir", "Ir", "Ir", "Ir", "Ir", "Ir", "Ir", "Ir", "Ir", "Ir", "Ir", "Ir", "Ir", "Ir", "Ir", "Ir", "Ir", "Ir", "Ir", "Ir", "Ir", "Ir", "Ir", "Ir", "Ir", "Ir", "Ir", "Ir", "Ir", "Ir", "Ir", "Ir", "Ir", "Ir", "Ir"], "cell": [[11.5329, 0.0, 0.0], [0.0, 11.5329, 0.0], [0.0, 0.0, 11.5329]], "positions": [[-0.0, -0.0, -0.0], [-0.0, 1.92215, 1.92215], [1.92215, -0.0, 1.92215], [1.92215, 1.92215, -0.0], [-0.0, -0.0, 3.8443], [-0.0, 1.92215, 5.76645], [1.92215, -0.0, 5.76645], [1.92215, 1.92215, 3.8443], [-0.0, -0.0, 7.6886], [-0.0, 1.92215, 9.61075], [1.92215, -0.0, 9.61075], [1.92215, 1.92215, 7.6886], [-0.0, 3.8443, -0.0], [-0.0, 5.76645, 1.92215], [1.92215, 3.8443, 1.92215], [1.92215, 5.76645, -0.0], [-0.0, 3.8443, 3.8443], [-0.0, 5.76645, 5.76645], [1.92215, 3.8443, 5.76645], [1.92215, 5.76645, 3.8443], [-0.0, 3.8443, 7.6886], [-0.0, 5.76645, 9.61075], [1.92215, 3.8443, 9.61075], [1.92215, 5.76645, 7.6886], [-0.0, 7.6886, -0.0], [-0.0, 9.61075, 1.92215], [1.92215, 7.6886, 1.92215], [1.92215, 9.61075, -0.0], [-0.0, 7.6886, 3.8443], [-0.0, 9.61075, 5.76645], [1.92215, 7.6886, 5.76645], [1.92215, 9.61075, 3.8443], [-0.0, 7.6886, 7.6886], [-0.0, 9.61075, 9.61075], [1.92215, 7.6886, 9.61075], [1.92215, 9.61075, 7.6886], [3.8443, -0.0, -0.0], [3.8443, 1.92215, 1.92215], [5.76645, -0.0, 1.92215], [5.76645, 1.92215, -0.0], [3.8443, -0.0, 3.8443], [3.8443, 1.92215, 5.76645], [5.76645, -0.0, 5.76645], [5.76645, 1.92215, 3.8443], [3.8443, -0.0, 7.6886], [3.8443, 1.92215, 9.61075], [5.76645, -0.0, 9.61075], [5.76645, 1.92215, 7.6886], [3.8443, 3.8443, -0.0], [3.8443, 5.76645, 1.92215], [5.76645, 3.8443, 1.92215], [5.76645, 5.76645, -0.0], [3.8443, 3.8443, 3.8443], [3.8443, 5.76645, 5.76645], [5.76645, 3.8443, 5.76645], [5.76645, 5.76645, 3.8443], [3.8443, 3.8443, 7.6886], [3.8443, 5.76645, 9.61075], [5.76645, 3.8443, 9.61075], [5.76645, 5.76645, 7.6886], [3.8443, 7.6886, -0.0], [3.8443, 9.61075, 1.92215], [5.76645, 7.6886, 1.92215], [5.76645, 9.61075, -0.0], [3.8443, 7.6886, 3.8443], [3.8443, 9.61075, 5.76645], [5.76645, 7.6886, 5.76645], [5.76645, 9.61075, 3.8443], [3.8443, 7.6886, 7.6886], [3.8443, 9.61075, 9.61075], [5.76645, 7.6886, 9.61075], [5.76645, 9.61075, 7.6886], [7.6886, -0.0, -0.0], [7.6886, 1.92215, 1.92215], [9.61075, -0.0, 1.92215], [9.61075, 1.92215, -0.0], [7.6886, -0.0, 3.8443], [7.6886, 1.92215, 5.76645], [9.61075, -0.0, 5.76645], [9.61075, 1.92215, 3.8443], [7.6886, -0.0, 7.6886], [7.6886, 1.92215, 9.61075], [9.61075, -0.0, 9.61075], [9.61075, 1.92215, 7.6886], [7.6886, 3.8443, -0.0], [7.6886, 5.76645, 1.92215], [9.61075, 3.8443, 1.92215], [9.61075, 5.76645, -0.0], [7.6886, 3.8443, 3.8443], [7.6886, 5.76645, 5.76645], [9.61075, 3.8443, 5.76645], [9.61075, 5.76645, 3.8443], [7.6886, 3.8443, 7.6886], [7.6886, 5.76645, 9.61075], [9.61075, 3.8443, 9.61075], [9.61075, 5.76645, 7.6886], [7.6886, 7.6886, -0.0], [7.6886, 9.61075, 1.92215], [9.61075, 7.6886, 1.92215], [9.61075, 9.61075, -0.0], [7.6886, 7.6886, 3.8443], [7.6886, 9.61075, 5.76645], [9.61075, 7.6886, 5.76645], [9.61075, 9.61075, 3.8443], [7.6886, 7.6886, 7.6886], [7.6886, 9.61075, 9.61075], [9.61075, 7.6886, 9.61075], [9.61075, 9.61075, 7.6886]]}}, {"cell": "grain with one Ta", "site": "in place of one Ir, 12 neighbours at 2.72 Å and the next at 3.84", "energy_from_the_grain_eV": 0.0, "k_mesh": [6, 6, 6], "energy_eV": -1288459.749122139, "stress_GPa": [[-0.8385, -0.0, 0.0], [-0.0, -0.8385, 0.0], [0.0, 0.0, -0.8385]], "total_site_moment_bohr_magnetons": 0.0, "start_made_by": "relaxation in the learned potential PET-OMat", "start_angstrom": {"symbols": ["Ta", "Ir", "Ir", "Ir", "Ir", "Ir", "Ir", "Ir", "Ir", "Ir", "Ir", "Ir", "Ir", "Ir", "Ir", "Ir", "Ir", "Ir", "Ir", "Ir", "Ir", "Ir", "Ir", "Ir", "Ir", "Ir", "Ir", "Ir", "Ir", "Ir", "Ir", "Ir", "Ir", "Ir", "Ir", "Ir", "Ir", "Ir", "Ir", "Ir", "Ir", "Ir", "Ir", "Ir", "Ir", "Ir", "Ir", "Ir", "Ir", "Ir", "Ir", "Ir", "Ir", "Ir", "Ir", "Ir", "Ir", "Ir", "Ir", "Ir", "Ir", "Ir", "Ir", "Ir", "Ir", "Ir", "Ir", "Ir", "Ir", "Ir", "Ir", "Ir", "Ir", "Ir", "Ir", "Ir", "Ir", "Ir", "Ir", "Ir", "Ir", "Ir", "Ir", "Ir", "Ir", "Ir", "Ir", "Ir", "Ir", "Ir", "Ir", "Ir", "Ir", "Ir", "Ir", "Ir", "Ir", "Ir", "Ir", "Ir", "Ir", "Ir", "Ir", "Ir", "Ir", "Ir", "Ir", "Ir"], "cell": [[11.5329, 0.0, 0.0], [0.0, 11.5329, 0.0], [0.0, 0.0, 11.5329]], "positions": [[0.001142, 0.002503, 0.005775], [0.001142, 1.926205, 1.929477], [1.924844, 0.002503, 1.929477], [1.924844, 1.926205, 0.005775], [0.001142, 0.002503, 3.84927], [0.001142, 1.924947, 5.772225], [1.923585, 0.002503, 5.772225], [1.92362, 1.924982, 3.848689], [0.001142, 0.002503, 7.69518], [0.001142, 1.926205, 9.614973], [1.924844, 0.002503, 9.614973], [1.92362, 1.924982, 7.695761], [0.001142, 3.845999, 0.005775], [0.001142, 5.768953, 1.928219], [1.92362, 3.845417, 1.928254], [1.923585, 5.768953, 0.005775], [0.001142, 3.868422, 3.871694], [0.001142, 5.768953, 5.772225], [1.928634, 3.845078, 5.772225], [1.928634, 5.768953, 3.84835], [0.001142, 3.868422, 7.672756], [0.001142, 5.768953, 9.616231], [1.92362, 3.845417, 9.616196], [1.928634, 5.768953, 7.6961], [0.001142, 7.691908, 0.005775], [0.001142, 9.611701, 1.929477], [1.92362, 7.692489, 1.928254], [1.924844, 9.611701, 0.005775], [0.001142, 7.669484, 3.871694], [0.001142, 9.61296, 5.772225], [1.928634, 7.692828, 5.772225], [1.92362, 9.612924, 3.848689], [0.001142, 7.669484, 7.672756], [0.001142, 9.611701, 9.614973], [1.92362, 7.692489, 9.616196], [1.92362, 9.612924, 7.695761], [3.844637, 0.002503, 0.005775], [3.844056, 1.924982, 1.928254], [5.767592, 0.002503, 1.928219], [5.767592, 1.924947, 0.005775], [3.867061, 0.002503, 3.871694], [3.843717, 1.929996, 5.772225], [5.767592, 0.002503, 5.772225], [5.767592, 1.929996, 3.84835], [3.867061, 0.002503, 7.672756], [3.844056, 1.924982, 9.616196], [5.767592, 0.002503, 9.616231], [5.767592, 1.929996, 7.6961], [3.867061, 3.868422, 0.005775], [3.843717, 5.768953, 1.933268], [5.767592, 3.845078, 1.933268], [5.767592, 5.768953, 0.005775], [3.844162, 3.845524, 3.848796], [3.84766, 5.768953, 5.772225], [5.767592, 3.849022, 5.772225], [5.767592, 5.768953, 3.852294], [3.844162, 3.845524, 7.695654], [3.843717, 5.768953, 9.611182], [5.767592, 3.845078, 9.611182], [5.767592, 5.768953, 7.692157], [3.867061, 7.669484, 0.005775], [3.844056, 9.612924, 1.928254], [5.767592, 7.692828, 1.933268], [5.767592, 9.61296, 0.005775], [3.844162, 7.692383, 3.848796], [3.843717, 9.60791, 5.772225], [5.767592, 7.688885, 5.772225], [5.767592, 9.60791, 3.84835], [3.844162, 7.692383, 7.695654], [3.844056, 9.612924, 9.616196], [5.767592, 7.692828, 9.611182], [5.767592, 9.60791, 7.6961], [7.690546, 0.002503, 0.005775], [7.691127, 1.924982, 1.928254], [9.61034, 0.002503, 1.929477], [9.61034, 1.926205, 0.005775], [7.668122, 0.002503, 3.871694], [7.691467, 1.929996, 5.772225], [9.611598, 0.002503, 5.772225], [9.611563, 1.924982, 3.848689], [7.668122, 0.002503, 7.672756], [7.691127, 1.924982, 9.616196], [9.61034, 0.002503, 9.614973], [9.611563, 1.924982, 7.695761], [7.668122, 3.868422, 0.005775], [7.691467, 5.768953, 1.933268], [9.611563, 3.845417, 1.928254], [9.611598, 5.768953, 0.005775], [7.691021, 3.845524, 3.848796], [7.687523, 5.768953, 5.772225], [9.606549, 3.845078, 5.772225], [9.606549, 5.768953, 3.84835], [7.691021, 3.845524, 7.695654], [7.691467, 5.768953, 9.611182], [9.611563, 3.845417, 9.616196], [9.606549, 5.768953, 7.6961], [7.668122, 7.669484, 0.005775], [7.691127, 9.612924, 1.928254], [9.611563, 7.692489, 1.928254], [9.61034, 9.611701, 0.005775], [7.691021, 7.692383, 3.848796], [7.691467, 9.60791, 5.772225], [9.606549, 7.692828, 5.772225], [9.611563, 9.612924, 3.848689], [7.691021, 7.692383, 7.695654], [7.691127, 9.612924, 9.616196], [9.611563, 7.692489, 9.616196], [9.611563, 9.612924, 7.695761]]}, "relaxed_by_dft_angstrom": {"symbols": ["Ta", "Ir", "Ir", "Ir", "Ir", "Ir", "Ir", "Ir", "Ir", "Ir", "Ir", "Ir", "Ir", "Ir", "Ir", "Ir", "Ir", "Ir", "Ir", "Ir", "Ir", "Ir", "Ir", "Ir", "Ir", "Ir", "Ir", "Ir", "Ir", "Ir", "Ir", "Ir", "Ir", "Ir", "Ir", "Ir", "Ir", "Ir", "Ir", "Ir", "Ir", "Ir", "Ir", "Ir", "Ir", "Ir", "Ir", "Ir", "Ir", "Ir", "Ir", "Ir", "Ir", "Ir", "Ir", "Ir", "Ir", "Ir", "Ir", "Ir", "Ir", "Ir", "Ir", "Ir", "Ir", "Ir", "Ir", "Ir", "Ir", "Ir", "Ir", "Ir", "Ir", "Ir", "Ir", "Ir", "Ir", "Ir", "Ir", "Ir", "Ir", "Ir", "Ir", "Ir", "Ir", "Ir", "Ir", "Ir", "Ir", "Ir", "Ir", "Ir", "Ir", "Ir", "Ir", "Ir", "Ir", "Ir", "Ir", "Ir", "Ir", "Ir", "Ir", "Ir", "Ir", "Ir", "Ir", "Ir"], "cell": [[11.5329, 0.0, 0.0], [0.0, 11.5329, 0.0], [0.0, 0.0, 11.5329]], "positions": [[0.001142, 0.002503, 0.005775], [0.001142, 1.924329, 1.927601], [1.922968, 0.002503, 1.927601], [1.922968, 1.924329, 0.005775], [0.001142, 0.002503, 3.848144], [0.001142, 1.922286, 5.772225], [1.920925, 0.002503, 5.772225], [1.92428, 1.925641, 3.848173], [0.001142, 0.002503, 7.696306], [0.001142, 1.924329, 9.616849], [1.922968, 0.002503, 9.616849], [1.92428, 1.925641, 7.696277], [0.001142, 3.844872, 0.005775], [0.001142, 5.768953, 1.925558], [1.92428, 3.844901, 1.928913], [1.920925, 5.768953, 0.005775], [0.001142, 3.869678, 3.87295], [0.001142, 5.768953, 5.772225], [1.927819, 3.845193, 5.772225], [1.927819, 5.768953, 3.848465], [0.001142, 3.869678, 7.6715], [0.001142, 5.768953, 9.618892], [1.92428, 3.844901, 9.615537], [1.927819, 5.768953, 7.695985], [0.001142, 7.693034, 0.005775], [0.001142, 9.613577, 1.927601], [1.92428, 7.693005, 1.928913], [1.922968, 9.613577, 0.005775], [0.001142, 7.668228, 3.87295], [0.001142, 9.61562, 5.772225], [1.927819, 7.692713, 5.772225], [1.92428, 9.612265, 3.848173], [0.001142, 7.668228, 7.6715], [0.001142, 9.613577, 9.616849], [1.92428, 7.693005, 9.615537], [1.92428, 9.612265, 7.696277], [3.843511, 0.002503, 0.005775], [3.843539, 1.925641, 1.928913], [5.767592, 0.002503, 1.925558], [5.767592, 1.922286, 0.005775], [3.868317, 0.002503, 3.87295], [3.843832, 1.929181, 5.772225], [5.767592, 0.002503, 5.772225], [5.767592, 1.929181, 3.848465], [3.868317, 0.002503, 7.6715], [3.843539, 1.925641, 9.615537], [5.767592, 0.002503, 9.618892], [5.767592, 1.929181, 7.695985], [3.868317, 3.869678, 0.005775], [3.843832, 5.768953, 1.932453], [5.767592, 3.845193, 1.932453], [5.767592, 5.768953, 0.005775], [3.843727, 3.845089, 3.848361], [3.847783, 5.768953, 5.772225], [5.767592, 3.849145, 5.772225], [5.767592, 5.768953, 3.852417], [3.843727, 3.845089, 7.696089], [3.843832, 5.768953, 9.611997], [5.767592, 3.845193, 9.611997], [5.767592, 5.768953, 7.692033], [3.868317, 7.668228, 0.005775], [3.843539, 9.612265, 1.928913], [5.767592, 7.692713, 1.932453], [5.767592, 9.61562, 0.005775], [3.843727, 7.692818, 3.848361], [3.843832, 9.608725, 5.772225], [5.767592, 7.688761, 5.772225], [5.767592, 9.608725, 3.848465], [3.843727, 7.692818, 7.696089], [3.843539, 9.612265, 9.615537], [5.767592, 7.692713, 9.611997], [5.767592, 9.608725, 7.695985], [7.691673, 0.002503, 0.005775], [7.691644, 1.925641, 1.928913], [9.612216, 0.002503, 1.927601], [9.612216, 1.924329, 0.005775], [7.666866, 0.002503, 3.87295], [7.691351, 1.929181, 5.772225], [9.614259, 0.002503, 5.772225], [9.610903, 1.925641, 3.848173], [7.666866, 0.002503, 7.6715], [7.691644, 1.925641, 9.615537], [9.612216, 0.002503, 9.616849], [9.610903, 1.925641, 7.696277], [7.666866, 3.869678, 0.005775], [7.691351, 5.768953, 1.932453], [9.610903, 3.844901, 1.928913], [9.614259, 5.768953, 0.005775], [7.691456, 3.845089, 3.848361], [7.6874, 5.768953, 5.772225], [9.607364, 3.845193, 5.772225], [9.607364, 5.768953, 3.848465], [7.691456, 3.845089, 7.696089], [7.691351, 5.768953, 9.611997], [9.610903, 3.844901, 9.615537], [9.607364, 5.768953, 7.695985], [7.666866, 7.668228, 0.005775], [7.691644, 9.612265, 1.928913], [9.610903, 7.693005, 1.928913], [9.612216, 9.613577, 0.005775], [7.691456, 7.692818, 3.848361], [7.691351, 9.608725, 5.772225], [9.607364, 7.692713, 5.772225], [9.610903, 9.612265, 3.848173], [7.691456, 7.692818, 7.696089], [7.691644, 9.612265, 9.615537], [9.610903, 7.693005, 9.615537], [9.610903, 9.612265, 7.696277]]}}, {"cell": "clean Σ5(210) tilt boundary", "k_mesh": [4, 4, 2], "energy_eV": -1051473.5005912539, "stress_GPa": [[4.3526, 0.0093, -0.1325], [0.0093, 4.9771, -0.5506], [-0.1325, -0.5506, -0.8542]], "total_site_moment_bohr_magnetons": 0.0, "start_made_by": "relaxation in the learned potential PET-OMat", "start_angstrom": {"symbols": ["Ir", "Ir", "Ir", "Ir", "Ir", "Ir", "Ir", "Ir", "Ir", "Ir", "Ir", "Ir", "Ir", "Ir", "Ir", "Ir", "Ir", "Ir", "Ir", "Ir", "Ir", "Ir", "Ir", "Ir", "Ir", "Ir", "Ir", "Ir", "Ir", "Ir", "Ir", "Ir", "Ir", "Ir", "Ir", "Ir", "Ir", "Ir", "Ir", "Ir", "Ir", "Ir", "Ir", "Ir", "Ir", "Ir", "Ir", "Ir", "Ir", "Ir", "Ir", "Ir", "Ir", "Ir", "Ir", "Ir", "Ir", "Ir", "Ir", "Ir", "Ir", "Ir", "Ir", "Ir", "Ir", "Ir", "Ir", "Ir", "Ir", "Ir", "Ir", "Ir", "Ir", "Ir", "Ir", "Ir", "Ir", "Ir", "Ir", "Ir", "Ir", "Ir", "Ir", "Ir", "Ir", "Ir", "Ir", "Ir"], "cell": [[7.6886, 0.0, 0.0], [0.0, 8.596116, 0.0], [1.890114, -0.787977, 19.69206]], "positions": [[5.745089, 3.503248, 15.555771], [5.747424, 0.955729, 16.19717], [3.823644, 2.66085, 17.117439], [3.823365, 0.11737, 18.029207], [5.74536, 1.806899, 18.804414], [9.588914, -0.77176, 19.70333], [1.931605, 1.735617, 0.910186], [3.853599, 3.425146, 1.685393], [3.85332, 0.881667, 2.597161], [1.929541, 2.586787, 3.51743], [1.931875, 0.039269, 4.158829], [3.830864, 1.742707, 14.346239], [5.760221, 3.463011, 13.145209], [1.914911, 0.926556, 12.472252], [3.837182, 2.613787, 11.614304], [3.838353, 0.076797, 10.681749], [1.916332, 1.771258, 9.8573], [3.838612, 3.46572, 9.032851], [3.839782, 0.92873, 8.100296], [5.762053, 2.61596, 7.242348], [1.916743, 0.079505, 6.569391], [3.8461, 1.79981, 5.368361], [7.667239, 7.801306, 15.555771], [7.669574, 5.253787, 16.19717], [5.745794, 6.958908, 17.117439], [5.745515, 4.415428, 18.029207], [7.66751, 6.104957, 18.804414], [3.822464, 3.526299, 19.70333], [3.853755, 6.033675, 0.910186], [5.775749, 7.723204, 1.685393], [5.77547, 5.179725, 2.597161], [3.851691, 6.884845, 3.51743], [3.854025, 4.337327, 4.158829], [5.753014, 6.040765, 14.346239], [7.682371, 7.761069, 13.145209], [3.837061, 5.224614, 12.472252], [5.759332, 6.911845, 11.614304], [5.760503, 4.374855, 10.681749], [3.838482, 6.069316, 9.8573], [5.760762, 7.763778, 9.032851], [5.761932, 5.226788, 8.100296], [7.684203, 6.914018, 7.242348], [3.838893, 4.377563, 6.569391], [5.76825, 6.097868, 5.368361], [1.900789, 3.503248, 15.555771], [1.903124, 0.955729, 16.19717], [7.667944, 2.66085, 17.117439], [7.667665, 0.11737, 18.029207], [1.90106, 1.806899, 18.804414], [5.744614, -0.77176, 19.70333], [5.775905, 1.735617, 0.910186], [7.697899, 3.425146, 1.685393], [7.69762, 0.881667, 2.597161], [5.773841, 2.586787, 3.51743], [5.776175, 0.039269, 4.158829], [7.675164, 1.742707, 14.346239], [1.915921, 3.463011, 13.145209], [5.759211, 0.926556, 12.472252], [7.681482, 2.613787, 11.614304], [7.682653, 0.076797, 10.681749], [5.760632, 1.771258, 9.8573], [7.682912, 3.46572, 9.032851], [7.684082, 0.92873, 8.100296], [1.917753, 2.61596, 7.242348], [5.761043, 0.079505, 6.569391], [7.6904, 1.79981, 5.368361], [3.822939, 7.801306, 15.555771], [3.825274, 5.253787, 16.19717], [1.901494, 6.958908, 17.117439], [1.901215, 4.415428, 18.029207], [3.82321, 6.104957, 18.804414], [7.666764, 3.526299, 19.70333], [7.698055, 6.033675, 0.910186], [1.931449, 7.723204, 1.685393], [1.93117, 5.179725, 2.597161], [7.695991, 6.884845, 3.51743], [7.698325, 4.337327, 4.158829], [1.908714, 6.040765, 14.346239], [3.838071, 7.761069, 13.145209], [7.681361, 5.224614, 12.472252], [1.915032, 6.911845, 11.614304], [1.916203, 4.374855, 10.681749], [7.682782, 6.069316, 9.8573], [1.916462, 7.763778, 9.032851], [1.917632, 5.226788, 8.100296], [3.839903, 6.914018, 7.242348], [7.683193, 4.377563, 6.569391], [1.92395, 6.097868, 5.368361]]}, "relaxed_by_dft_angstrom": {"symbols": ["Ir", "Ir", "Ir", "Ir", "Ir", "Ir", "Ir", "Ir", "Ir", "Ir", "Ir", "Ir", "Ir", "Ir", "Ir", "Ir", "Ir", "Ir", "Ir", "Ir", "Ir", "Ir", "Ir", "Ir", "Ir", "Ir", "Ir", "Ir", "Ir", "Ir", "Ir", "Ir", "Ir", "Ir", "Ir", "Ir", "Ir", "Ir", "Ir", "Ir", "Ir", "Ir", "Ir", "Ir", "Ir", "Ir", "Ir", "Ir", "Ir", "Ir", "Ir", "Ir", "Ir", "Ir", "Ir", "Ir", "Ir", "Ir", "Ir", "Ir", "Ir", "Ir", "Ir", "Ir", "Ir", "Ir", "Ir", "Ir", "Ir", "Ir", "Ir", "Ir", "Ir", "Ir", "Ir", "Ir", "Ir", "Ir", "Ir", "Ir", "Ir", "Ir", "Ir", "Ir", "Ir", "Ir", "Ir", "Ir"], "cell": [[7.6886, 0.0, 0.0], [0.0, 8.596116, 0.0], [1.890114, -0.787977, 19.69206]], "positions": [[5.74507, 3.507151, 15.552543], [5.747005, 0.956034, 16.211395], [3.823816, 2.675228, 17.130633], [3.823173, 0.119091, 18.03017], [5.745044, 1.812595, 18.803664], [9.588914, -0.771759, 19.70333], [1.93192, 1.729922, 0.910936], [3.853791, 3.423425, 1.68443], [3.853148, 0.867288, 2.583967], [1.929959, 2.586482, 3.503205], [1.931894, 0.035366, 4.162057], [3.831095, 1.735178, 14.336162], [5.760134, 3.450643, 13.148311], [1.9144, 0.919624, 12.457436], [3.837119, 2.622709, 11.604818], [3.838188, 0.066675, 10.683471], [1.916332, 1.771258, 9.8573], [3.838776, 3.475842, 9.031129], [3.839846, 0.919807, 8.109782], [5.762564, 2.622892, 7.257164], [1.91683, 0.091873, 6.566289], [3.84587, 1.807338, 5.378438], [7.66722, 7.805209, 15.552543], [7.669155, 5.254092, 16.211395], [5.745966, 6.973286, 17.130633], [5.745323, 4.417149, 18.03017], [7.667194, 6.110653, 18.803664], [3.822464, 3.526299, 19.70333], [3.85407, 6.02798, 0.910936], [5.775941, 7.721483, 1.68443], [5.775298, 5.165346, 2.583967], [3.852109, 6.88454, 3.503205], [3.854044, 4.333424, 4.162057], [5.753245, 6.033236, 14.336162], [7.682284, 7.748701, 13.148311], [3.83655, 5.217682, 12.457436], [5.759269, 6.920767, 11.604818], [5.760338, 4.364733, 10.683471], [3.838482, 6.069316, 9.8573], [5.760926, 7.7739, 9.031129], [5.761996, 5.217865, 8.109782], [7.684714, 6.92095, 7.257164], [3.83898, 4.389931, 6.566289], [5.76802, 6.105396, 5.378438], [1.90077, 3.507151, 15.552543], [1.902705, 0.956034, 16.211395], [7.668116, 2.675228, 17.130633], [7.667473, 0.119091, 18.03017], [1.900744, 1.812595, 18.803664], [5.744614, -0.771759, 19.70333], [5.77622, 1.729922, 0.910936], [7.698091, 3.423425, 1.68443], [7.697448, 0.867288, 2.583967], [5.774259, 2.586482, 3.503205], [5.776194, 0.035366, 4.162057], [7.675395, 1.735178, 14.336162], [1.915834, 3.450643, 13.148311], [5.7587, 0.919624, 12.457436], [7.681419, 2.622709, 11.604818], [7.682488, 0.066675, 10.683471], [5.760632, 1.771258, 9.8573], [7.683076, 3.475842, 9.031129], [7.684146, 0.919807, 8.109782], [1.918264, 2.622892, 7.257164], [5.76113, 0.091873, 6.566289], [7.69017, 1.807338, 5.378438], [3.82292, 7.805209, 15.552543], [3.824855, 5.254092, 16.211395], [1.901666, 6.973286, 17.130633], [1.901023, 4.417149, 18.03017], [3.822894, 6.110653, 18.803664], [7.666764, 3.526299, 19.70333], [7.69837, 6.02798, 0.910936], [1.931641, 7.721483, 1.68443], [1.930998, 5.165346, 2.583967], [7.696409, 6.88454, 3.503205], [7.698344, 4.333424, 4.162057], [1.908945, 6.033236, 14.336162], [3.837984, 7.748701, 13.148311], [7.68085, 5.217682, 12.457436], [1.914969, 6.920767, 11.604818], [1.916038, 4.364733, 10.683471], [7.682782, 6.069316, 9.8573], [1.916626, 7.7739, 9.031129], [1.917696, 5.217865, 8.109782], [3.840414, 6.92095, 7.257164], [7.68328, 4.389931, 6.566289], [1.92372, 6.105396, 5.378438]]}}, {"cell": "Σ5(210) tilt boundary with one Ta", "site": "in place of one Ir, 0.1 Å from site 7, 12 neighbours at 2.61–2.85 Å and the next at 3.70", "energy_from_the_grain_eV": -0.231, "k_mesh": [4, 4, 2], "energy_eV": -1049471.7766527985, "stress_GPa": [[3.5079, 0.0103, -0.133], [0.0103, 3.9241, -0.3257], [-0.133, -0.3257, -1.3873]], "total_site_moment_bohr_magnetons": 0.0, "start_made_by": "relaxation in the learned potential PET-OMat", "start_angstrom": {"symbols": ["Ir", "Ir", "Ir", "Ir", "Ir", "Ir", "Ir", "Ir", "Ir", "Ir", "Ir", "Ir", "Ir", "Ir", "Ir", "Ir", "Ir", "Ir", "Ta", "Ir", "Ir", "Ir", "Ir", "Ir", "Ir", "Ir", "Ir", "Ir", "Ir", "Ir", "Ir", "Ir", "Ir", "Ir", "Ir", "Ir", "Ir", "Ir", "Ir", "Ir", "Ir", "Ir", "Ir", "Ir", "Ir", "Ir", "Ir", "Ir", "Ir", "Ir", "Ir", "Ir", "Ir", "Ir", "Ir", "Ir", "Ir", "Ir", "Ir", "Ir", "Ir", "Ir", "Ir", "Ir", "Ir", "Ir", "Ir", "Ir", "Ir", "Ir", "Ir", "Ir", "Ir", "Ir", "Ir", "Ir", "Ir", "Ir", "Ir", "Ir", "Ir", "Ir", "Ir", "Ir", "Ir", "Ir", "Ir", "Ir"], "cell": [[7.6886, 0.0, 0.0], [0.0, 8.596116, 0.0], [1.890114, -0.787977, 19.69206]], "positions": [[5.746247, 3.534613, 15.557334], [5.7474, 0.977508, 16.218513], [3.825897, 2.698508, 17.13655], [3.825059, 0.144555, 18.031609], [5.746047, 1.839512, 18.810366], [9.590443, -0.744519, 19.706882], [1.93214, 1.760496, 0.913044], [3.855347, 3.454875, 1.691079], [3.854545, 0.896311, 2.579282], [1.927065, 2.618422, 3.50106], [1.94463, 0.078269, 4.152045], [3.830926, 1.734402, 14.32892], [5.758084, 3.420358, 13.154097], [1.910934, 0.895001, 12.47367], [3.835541, 2.59497, 11.611745], [3.836536, 0.03953, 10.685019], [1.915625, 1.744282, 9.873629], [3.837054, 3.433834, 9.037228], [3.837628, 0.884813, 8.040792], [5.782951, 2.590166, 7.2696], [1.860015, 0.045358, 6.557982], [3.846909, 1.82683, 5.339906], [7.66864, 7.832611, 15.558923], [7.671101, 5.27574, 16.218901], [5.748895, 6.994336, 17.137196], [5.747561, 4.442422, 18.03688], [7.668169, 6.136965, 18.810087], [3.824343, 3.553335, 19.706532], [3.855594, 6.056389, 0.916023], [5.778383, 7.749781, 1.686568], [5.780478, 5.195577, 2.588315], [3.8536, 6.916239, 3.510736], [3.855379, 4.384514, 4.160089], [5.75525, 6.033476, 14.34447], [7.680298, 7.723098, 13.15712], [3.834981, 5.202932, 12.471165], [5.759276, 6.901726, 11.62029], [5.753331, 4.34007, 10.693108], [3.836819, 6.070902, 9.881079], [5.749958, 7.748429, 9.041563], [5.743291, 5.180404, 8.1223], [7.682405, 6.892876, 7.322914], [3.834915, 4.299143, 6.559562], [5.767931, 6.100724, 5.38225], [1.902339, 3.534688, 15.557727], [1.905396, 0.977438, 16.217957], [7.66905, 2.696853, 17.135321], [7.668789, 0.145018, 18.036816], [1.902901, 1.838744, 18.803849], [5.745611, -0.745773, 19.70375], [5.779093, 1.760437, 0.911971], [7.699727, 3.455844, 1.680121], [7.698904, 0.896046, 2.589494], [5.780092, 2.619108, 3.500302], [5.765287, 0.079328, 4.151749], [7.674413, 1.740507, 14.349054], [1.913725, 3.420412, 13.154314], [5.759034, 0.895025, 12.473433], [7.680107, 2.610558, 11.627424], [7.680768, 0.037763, 10.692692], [5.757521, 1.744433, 9.873051], [7.681155, 3.451504, 9.028538], [7.681966, 0.895232, 8.127673], [1.894835, 2.590238, 7.27055], [5.81394, 0.045727, 6.559133], [7.689593, 1.821206, 5.369698], [3.824234, 7.822145, 15.562549], [3.825968, 5.272321, 16.21997], [1.90165, 6.995039, 17.138628], [1.902089, 4.443102, 18.037438], [3.825027, 6.13712, 18.809535], [7.667596, 3.553331, 19.70666], [7.700059, 6.058376, 0.915617], [1.932307, 7.750122, 1.686067], [1.92905, 5.195309, 2.587692], [7.697552, 6.91529, 3.513833], [7.699799, 4.353301, 4.16243], [1.905608, 6.033182, 14.344016], [3.835627, 7.735222, 13.17009], [7.67907, 5.194296, 12.489625], [1.911889, 6.901739, 11.619767], [1.919331, 4.34046, 10.693271], [7.680913, 6.009479, 9.892903], [1.924209, 7.74913, 9.040557], [1.93307, 5.18098, 8.123383], [3.839114, 6.872282, 7.266231], [7.681907, 4.425737, 6.56386], [1.922934, 6.09786, 5.380586]]}, "relaxed_by_dft_angstrom": {"symbols": ["Ir", "Ir", "Ir", "Ir", "Ir", "Ir", "Ir", "Ir", "Ir", "Ir", "Ir", "Ir", "Ir", "Ir", "Ir", "Ir", "Ir", "Ir", "Ta", "Ir", "Ir", "Ir", "Ir", "Ir", "Ir", "Ir", "Ir", "Ir", "Ir", "Ir", "Ir", "Ir", "Ir", "Ir", "Ir", "Ir", "Ir", "Ir", "Ir", "Ir", "Ir", "Ir", "Ir", "Ir", "Ir", "Ir", "Ir", "Ir", "Ir", "Ir", "Ir", "Ir", "Ir", "Ir", "Ir", "Ir", "Ir", "Ir", "Ir", "Ir", "Ir", "Ir", "Ir", "Ir", "Ir", "Ir", "Ir", "Ir", "Ir", "Ir", "Ir", "Ir", "Ir", "Ir", "Ir", "Ir", "Ir", "Ir", "Ir", "Ir", "Ir", "Ir", "Ir", "Ir", "Ir", "Ir", "Ir", "Ir"], "cell": [[7.6886, 0.0, 0.0], [0.0, 8.596116, 0.0], [1.890114, -0.787977, 19.69206]], "positions": [[5.744934, 3.53188, 15.559886], [5.744787, 0.9743, 16.217967], [3.824688, 2.698111, 17.138376], [3.82327, 0.144682, 18.03412], [5.745322, 1.838463, 18.813168], [9.589218, -0.744959, 19.708283], [1.930658, 1.759788, 0.915372], [3.85393, 3.453719, 1.691138], [3.853286, 0.901006, 2.591584], [1.924207, 2.613152, 3.501794], [1.948784, 0.073757, 4.154331], [3.832162, 1.734934, 14.316102], [5.760438, 3.42327, 13.154165], [1.911094, 0.895746, 12.473964], [3.836667, 2.595681, 11.612054], [3.837711, 0.045263, 10.678746], [1.917628, 1.744539, 9.870904], [3.838152, 3.424247, 9.037891], [3.838365, 0.898036, 8.017174], [5.789361, 2.591288, 7.264064], [1.855293, 0.04304, 6.558632], [3.84796, 1.813661, 5.31732], [7.667124, 7.831323, 15.561809], [7.669737, 5.274695, 16.217386], [5.74841, 6.993361, 17.139824], [5.745469, 4.441875, 18.038442], [7.666762, 6.136151, 18.813274], [3.822653, 3.553451, 19.70857], [3.854331, 6.056159, 0.915578], [5.778037, 7.74817, 1.690059], [5.776698, 5.192992, 2.592212], [3.852028, 6.912291, 3.504075], [3.854394, 4.37837, 4.163174], [5.759533, 6.027722, 14.332944], [7.681572, 7.726388, 13.158823], [3.836188, 5.205918, 12.466932], [5.759607, 6.90367, 11.622762], [5.748277, 4.345091, 10.692655], [3.838018, 6.071978, 9.871142], [5.749091, 7.752369, 9.041532], [5.744214, 5.189553, 8.121233], [7.682952, 6.899121, 7.318057], [3.837497, 4.296955, 6.56431], [5.774085, 6.095536, 5.376409], [1.901705, 3.532446, 15.559242], [1.905111, 0.975378, 16.218178], [7.66756, 2.696536, 17.1379], [7.667953, 0.145936, 18.038831], [1.901133, 1.838861, 18.80667], [5.744845, -0.744737, 19.707787], [5.778108, 1.759891, 0.914407], [7.698138, 3.454174, 1.684597], [7.697646, 0.892878, 2.593432], [5.780044, 2.613899, 3.502775], [5.758479, 0.074531, 4.153868], [7.67583, 1.738939, 14.344836], [1.913895, 3.422725, 13.154131], [5.761386, 0.895651, 12.473911], [7.680997, 2.613762, 11.628176], [7.68206, 0.035021, 10.696325], [5.758362, 1.744996, 9.870921], [7.682881, 3.457273, 9.032142], [7.68383, 0.90323, 8.141193], [1.891049, 2.591397, 7.265123], [5.821951, 0.043796, 6.559872], [7.689266, 1.823532, 5.38618], [3.823445, 7.817666, 15.564856], [3.824438, 5.270625, 16.218594], [1.899621, 6.994859, 17.140861], [1.90152, 4.441973, 18.037901], [3.82385, 6.136959, 18.810898], [7.667175, 3.553669, 19.707807], [7.698542, 6.057756, 0.919822], [1.929983, 7.749124, 1.689412], [1.930267, 5.192359, 2.59097], [7.696895, 6.913796, 3.51198], [7.698876, 4.355072, 4.161466], [1.904429, 6.026638, 14.332412], [3.837556, 7.743628, 13.174094], [7.680303, 5.194971, 12.490051], [1.913652, 6.903337, 11.622985], [1.926879, 4.345912, 10.69268], [7.68187, 6.009974, 9.8919], [1.927403, 7.752315, 9.041307], [1.934022, 5.189999, 8.120608], [3.840765, 6.877056, 7.261911], [7.682365, 4.429009, 6.565753], [1.920193, 6.092383, 5.378746]]}}, {"cell": "Σ5(210) tilt boundary with one Ta", "site": "in place of one Ir, 0.1 Å from site 6, 12 neighbours at 2.62–2.90 Å and the next at 3.71", "energy_from_the_grain_eV": -0.174, "k_mesh": [4, 4, 2], "energy_eV": -1049471.7203509102, "stress_GPa": [[3.5452, 0.0067, -0.1304], [0.0067, 3.8519, -0.4034], [-0.1304, -0.4034, -1.3477]], "total_site_moment_bohr_magnetons": 0.0, "start_made_by": "relaxation in the learned potential PET-OMat", "start_angstrom": {"symbols": ["Ir", "Ir", "Ir", "Ir", "Ir", "Ir", "Ir", "Ir", "Ta", "Ir", "Ir", "Ir", "Ir", "Ir", "Ir", "Ir", "Ir", "Ir", "Ir", "Ir", "Ir", "Ir", "Ir", "Ir", "Ir", "Ir", "Ir", "Ir", "Ir", "Ir", "Ir", "Ir", "Ir", "Ir", "Ir", "Ir", "Ir", "Ir", "Ir", "Ir", "Ir", "Ir", "Ir", "Ir", "Ir", "Ir", "Ir", "Ir", "Ir", "Ir", "Ir", "Ir", "Ir", "Ir", "Ir", "Ir", "Ir", "Ir", "Ir", "Ir", "Ir", "Ir", "Ir", "Ir", "Ir", "Ir", "Ir", "Ir", "Ir", "Ir", "Ir", "Ir", "Ir", "Ir", "Ir", "Ir", "Ir", "Ir", "Ir", "Ir", "Ir", "Ir", "Ir", "Ir", "Ir", "Ir", "Ir", "Ir"], "cell": [[7.6886, 0.0, 0.0], [0.0, 8.596116, 0.0], [1.890114, -0.787977, 19.69206]], "positions": [[5.746758, 3.476074, 15.559272], [5.7489, 0.934162, 16.221671], [3.824291, 2.649244, 17.137024], [3.825265, 0.091985, 18.027387], [5.746618, 1.784927, 18.809337], [9.590498, -0.794893, 19.709949], [1.93678, 1.703595, 0.909537], [3.855828, 3.388667, 1.688896], [3.855716, 0.842157, 2.668049], [1.911706, 2.559605, 3.505038], [1.880579, -0.003998, 4.180716], [3.831897, 1.740914, 14.351923], [5.756183, 3.489022, 13.154881], [1.913731, 0.950444, 12.462866], [3.836039, 2.656955, 11.606656], [3.836141, 0.102528, 10.6902], [1.913023, 1.807929, 9.868848], [3.836399, 3.514943, 9.035165], [3.837969, 0.956568, 8.123753], [5.763246, 2.658878, 7.271236], [1.9254, 0.140047, 6.585521], [3.843335, 1.837167, 5.422034], [7.677224, 7.779728, 15.550221], [7.679434, 5.232234, 16.21329], [5.74763, 6.931289, 17.086532], [5.747184, 4.393351, 18.031736], [7.667456, 6.089983, 18.801744], [3.825413, 3.505111, 19.709803], [3.856019, 6.033003, 0.899769], [5.771865, 7.698357, 1.685368], [5.760649, 5.137046, 2.583779], [3.853366, 6.845311, 3.508414], [3.856067, 4.254672, 4.178401], [5.751381, 6.041625, 14.377702], [7.681613, 7.786846, 13.149361], [3.837341, 5.248626, 12.466005], [5.757278, 6.954086, 11.608313], [5.757869, 4.401411, 10.688876], [3.836612, 6.103978, 9.865324], [5.759856, 7.808306, 9.039609], [5.763418, 5.254354, 8.114725], [7.683145, 6.955306, 7.258789], [3.836511, 4.443632, 6.575823], [5.768603, 6.100294, 5.38581], [1.902634, 3.475353, 15.552363], [1.904074, 0.935956, 16.2034], [7.670911, 2.649524, 17.137388], [7.668846, 0.091946, 18.027088], [1.902544, 1.801305, 18.785326], [5.746452, -0.797068, 19.708965], [5.775212, 1.703234, 0.909797], [7.699825, 3.395465, 1.699848], [7.699001, 0.846431, 2.576874], [5.797338, 2.559082, 3.503468], [5.831164, -0.004138, 4.181717], [7.671641, 1.741319, 14.34987], [1.915262, 3.489526, 13.151541], [5.755876, 0.949511, 12.465397], [7.679135, 2.653495, 11.616171], [7.680665, 0.103249, 10.687142], [5.760012, 1.807463, 9.869249], [7.681523, 3.513902, 9.047165], [7.682239, 0.955765, 8.113067], [1.913771, 2.659448, 7.27085], [5.748389, 0.13878, 6.585048], [7.688863, 1.826809, 5.402567], [3.816177, 7.779911, 15.551061], [3.81756, 5.232222, 16.213271], [1.903216, 6.958335, 17.140449], [1.902971, 4.396235, 18.017399], [3.82632, 6.090181, 18.801307], [7.666963, 3.505089, 19.710019], [7.700415, 5.96645, 0.89126], [1.939934, 7.698398, 1.68556], [1.949531, 5.136914, 2.583245], [7.698908, 6.861913, 3.456561], [7.70071, 4.370654, 4.172153], [1.906938, 6.03788, 14.34566], [3.834186, 7.786022, 13.150486], [7.676619, 5.248638, 12.464739], [1.913568, 6.95268, 11.607194], [1.914757, 4.402314, 10.688951], [7.680635, 6.105113, 9.865699], [1.91364, 7.80817, 9.039092], [1.91229, 5.25481, 8.114203], [3.838291, 6.956547, 7.261739], [7.680344, 4.413544, 6.57632], [1.919238, 6.102071, 5.385746]]}, "relaxed_by_dft_angstrom": {"symbols": ["Ir", "Ir", "Ir", "Ir", "Ir", "Ir", "Ir", "Ir", "Ta", "Ir", "Ir", "Ir", "Ir", "Ir", "Ir", "Ir", "Ir", "Ir", "Ir", "Ir", "Ir", "Ir", "Ir", "Ir", "Ir", "Ir", "Ir", "Ir", "Ir", "Ir", "Ir", "Ir", "Ir", "Ir", "Ir", "Ir", "Ir", "Ir", "Ir", "Ir", "Ir", "Ir", "Ir", "Ir", "Ir", "Ir", "Ir", "Ir", "Ir", "Ir", "Ir", "Ir", "Ir", "Ir", "Ir", "Ir", "Ir", "Ir", "Ir", "Ir", "Ir", "Ir", "Ir", "Ir", "Ir", "Ir", "Ir", "Ir", "Ir", "Ir", "Ir", "Ir", "Ir", "Ir", "Ir", "Ir", "Ir", "Ir", "Ir", "Ir", "Ir", "Ir", "Ir", "Ir", "Ir", "Ir", "Ir", "Ir"], "cell": [[7.6886, 0.0, 0.0], [0.0, 8.596116, 0.0], [1.890114, -0.787977, 19.69206]], "positions": [[5.745952, 3.465886, 15.562016], [5.747976, 0.931375, 16.222154], [3.821284, 2.647596, 17.137699], [3.820747, 0.089596, 18.02775], [5.745351, 1.780698, 18.813957], [9.58932, -0.803078, 19.706799], [1.938905, 1.700419, 0.912147], [3.853774, 3.385746, 1.689631], [3.854313, 0.855696, 2.700556], [1.90609, 2.557836, 3.505258], [1.870225, -0.00512, 4.182693], [3.835906, 1.741323, 14.358347], [5.759054, 3.49646, 13.154425], [1.914856, 0.952094, 12.46036], [3.837145, 2.658671, 11.605099], [3.83759, 0.106624, 10.684172], [1.914518, 1.81038, 9.866662], [3.837925, 3.514538, 9.035462], [3.83902, 0.963003, 8.108202], [5.76314, 2.654386, 7.265433], [1.927286, 0.131358, 6.583901], [3.844633, 1.82782, 5.428129], [7.675056, 7.773444, 15.551711], [7.677647, 5.229597, 16.215204], [5.746421, 6.935256, 17.088789], [5.745678, 4.392877, 18.032655], [7.66315, 6.087657, 18.802045], [3.828345, 3.507538, 19.710899], [3.854353, 6.034323, 0.90177], [5.765482, 7.702962, 1.685427], [5.759679, 5.145397, 2.587311], [3.851946, 6.84518, 3.507832], [3.855484, 4.257599, 4.176654], [5.752214, 6.039217, 14.391109], [7.683881, 7.792119, 13.149055], [3.839884, 5.251466, 12.461759], [5.759278, 6.95969, 11.603312], [5.759585, 4.404725, 10.686514], [3.837793, 6.106054, 9.865459], [5.761444, 7.8088, 9.035821], [5.763287, 5.253879, 8.110628], [7.684011, 6.954161, 7.254982], [3.83846, 4.437116, 6.574918], [5.776663, 6.092584, 5.387074], [1.901548, 3.46937, 15.552626], [1.902169, 0.930395, 16.206719], [7.671457, 2.647887, 17.138456], [7.670733, 0.089893, 18.028606], [1.901415, 1.800562, 18.789965], [5.744736, -0.78756, 19.710359], [5.770042, 1.70003, 0.911975], [7.698366, 3.40106, 1.699067], [7.697582, 0.854334, 2.568219], [5.797961, 2.557694, 3.504478], [5.837961, -0.006237, 4.183616], [7.668836, 1.740638, 14.354241], [1.916185, 3.491645, 13.152612], [5.75743, 0.953343, 12.463812], [7.680739, 2.657574, 11.611862], [7.681994, 0.105189, 10.68548], [5.761287, 1.809392, 9.866661], [7.683089, 3.513277, 9.04195], [7.683976, 0.956118, 8.108876], [1.916772, 2.654414, 7.26453], [5.750812, 0.131315, 6.584078], [7.690535, 1.828227, 5.395097], [3.816285, 7.774214, 15.550912], [3.816905, 5.230213, 16.214876], [1.902152, 6.954723, 17.139067], [1.901674, 4.392089, 18.019334], [3.827849, 6.088017, 18.801923], [7.661634, 3.507677, 19.711268], [7.69898, 5.967428, 0.89423], [1.943015, 7.702727, 1.685719], [1.947592, 5.145121, 2.587191], [7.697654, 6.863137, 3.458772], [7.699166, 4.373152, 4.170511], [1.907711, 6.039682, 14.339959], [3.835937, 7.791565, 13.149159], [7.676968, 5.25086, 12.465324], [1.914212, 6.954443, 11.606403], [1.915762, 4.405061, 10.687236], [7.682146, 6.106445, 9.861863], [1.915099, 7.808241, 9.035845], [1.915054, 5.254814, 8.108947], [3.839825, 6.95414, 7.264769], [7.681995, 4.413173, 6.578539], [1.912834, 6.095487, 5.388851]]}}, {"cell": "Σ5(210) tilt boundary with one Ta", "site": "in place of one Ir, 0.0 Å from site 3, 12 neighbours at 2.79–2.90 Å and the next at 3.84", "energy_from_the_grain_eV": -0.126, "k_mesh": [4, 4, 2], "energy_eV": -1049471.6687536547, "stress_GPa": [[3.7237, 0.0081, -0.1395], [0.0081, 4.3866, -0.3497], [-0.1395, -0.3497, -1.6934]], "total_site_moment_bohr_magnetons": 0.0, "start_made_by": "relaxation in the learned potential PET-OMat", "start_angstrom": {"symbols": ["Ir", "Ir", "Ir", "Ir", "Ir", "Ir", "Ir", "Ir", "Ir", "Ir", "Ir", "Ir", "Ir", "Ir", "Ir", "Ir", "Ir", "Ir", "Ir", "Ir", "Ir", "Ir", "Ir", "Ir", "Ir", "Ir", "Ir", "Ir", "Ir", "Ir", "Ir", "Ir", "Ir", "Ir", "Ir", "Ir", "Ir", "Ir", "Ir", "Ir", "Ir", "Ir", "Ir", "Ir", "Ir", "Ir", "Ir", "Ir", "Ir", "Ir", "Ir", "Ir", "Ir", "Ir", "Ir", "Ir", "Ir", "Ir", "Ir", "Ir", "Ir", "Ir", "Ir", "Ir", "Ir", "Ir", "Ir", "Ir", "Ir", "Ir", "Ir", "Ir", "Ir", "Ir", "Ir", "Ir", "Ir", "Ir", "Ir", "Ir", "Ir", "Ir", "Ir", "Ir", "Ir", "Ir", "Ir", "Ta"], "cell": [[7.6886, 0.0, 0.0], [0.0, 8.596116, 0.0], [1.890114, -0.787977, 19.69206]], "positions": [[5.746355, 3.50884, 15.556055], [5.752061, 0.956799, 16.214332], [3.825356, 2.671275, 17.130012], [3.825111, 0.116236, 18.038344], [5.748848, 1.813753, 18.802253], [9.591309, -0.769035, 19.705231], [1.933554, 1.737681, 0.914962], [3.851766, 3.429719, 1.683356], [3.854099, 0.871307, 2.591459], [1.932071, 2.629386, 3.491721], [1.933123, 0.042048, 4.158482], [3.830198, 1.742543, 14.357334], [5.758752, 3.453165, 13.154877], [1.913663, 0.917902, 12.459102], [3.83714, 2.622542, 11.619814], [3.835037, 0.069043, 10.692016], [1.91468, 1.777379, 9.865232], [3.833809, 3.481015, 9.04512], [3.834342, 0.921795, 8.113206], [5.761258, 2.598321, 7.288024], [1.914509, 0.085253, 6.575324], [3.836522, 1.820045, 5.386846], [7.66902, 7.804799, 15.555282], [7.671697, 5.254386, 16.210448], [5.746317, 6.974002, 17.131275], [5.74887, 4.419115, 18.028755], [7.668839, 6.110883, 18.796645], [3.823846, 3.517223, 19.677621], [3.851676, 6.029108, 0.906114], [5.777537, 7.744137, 1.650878], [5.776499, 5.180958, 2.579438], [3.847206, 6.892704, 3.497966], [3.87369, 4.33956, 4.160311], [5.750855, 6.037612, 14.350499], [7.682704, 7.751665, 13.154635], [3.836844, 5.218275, 12.474513], [5.757344, 6.918167, 11.623995], [5.758801, 4.370025, 10.690346], [3.834199, 6.067606, 9.874392], [5.759406, 7.794289, 9.071892], [5.760393, 5.23101, 8.127719], [7.689083, 6.926897, 7.276946], [3.855955, 4.388607, 6.577911], [5.766918, 6.089027, 5.379768], [1.902553, 3.505674, 15.555478], [1.900792, 0.956043, 16.214063], [7.669767, 2.677533, 17.133716], [7.669028, 0.120952, 18.027453], [1.90018, 1.813741, 18.801947], [5.745022, -0.769131, 19.705698], [5.777995, 1.738871, 0.903251], [7.703169, 3.430006, 1.682602], [7.699918, 0.871923, 2.591121], [5.775618, 2.562308, 3.486282], [5.777958, 0.024008, 4.1656], [7.674198, 1.738343, 14.342856], [1.912696, 3.451625, 13.15639], [5.756128, 0.919288, 12.477114], [7.678193, 2.621991, 11.619129], [7.682105, 0.069263, 10.691827], [5.758798, 1.776194, 9.879397], [7.684463, 3.481123, 9.044387], [7.686285, 0.92198, 8.112612], [1.916508, 2.658883, 7.281181], [5.758443, 0.08068, 6.572549], [7.697578, 1.819095, 5.385746], [3.824018, 7.809176, 15.557349], [3.82559, 5.256555, 16.215459], [1.904612, 6.974152, 17.132106], [1.900945, 4.419888, 18.029355], [3.824724, 6.109773, 18.808348], [7.667966, 3.53393, 19.708626], [7.703571, 6.029066, 0.906042], [1.933, 7.722581, 1.691139], [1.932511, 5.170964, 2.615696], [7.70433, 6.89329, 3.496635], [7.680338, 4.338396, 4.160281], [1.909137, 6.037263, 14.344413], [3.833175, 7.751171, 13.155741], [7.677129, 5.219092, 12.474115], [1.913634, 6.919464, 11.61221], [1.914011, 4.355793, 10.715757], [7.683452, 6.068058, 9.873974], [1.914813, 7.771682, 9.035998], [1.91596, 5.216489, 8.095868], [3.832845, 6.926751, 7.277196], [7.661843, 4.389398, 6.577775], [1.924584, 6.105541, 5.380795]]}, "relaxed_by_dft_angstrom": {"symbols": ["Ir", "Ir", "Ir", "Ir", "Ir", "Ir", "Ir", "Ir", "Ir", "Ir", "Ir", "Ir", "Ir", "Ir", "Ir", "Ir", "Ir", "Ir", "Ir", "Ir", "Ir", "Ir", "Ir", "Ir", "Ir", "Ir", "Ir", "Ir", "Ir", "Ir", "Ir", "Ir", "Ir", "Ir", "Ir", "Ir", "Ir", "Ir", "Ir", "Ir", "Ir", "Ir", "Ir", "Ir", "Ir", "Ir", "Ir", "Ir", "Ir", "Ir", "Ir", "Ir", "Ir", "Ir", "Ir", "Ir", "Ir", "Ir", "Ir", "Ir", "Ir", "Ir", "Ir", "Ir", "Ir", "Ir", "Ir", "Ir", "Ir", "Ir", "Ir", "Ir", "Ir", "Ir", "Ir", "Ir", "Ir", "Ir", "Ir", "Ir", "Ir", "Ir", "Ir", "Ir", "Ir", "Ir", "Ir", "Ta"], "cell": [[7.6886, 0.0, 0.0], [0.0, 8.596116, 0.0], [1.890114, -0.787977, 19.69206]], "positions": [[5.744438, 3.506894, 15.556613], [5.752226, 0.955953, 16.214744], [3.823802, 2.668799, 17.127824], [3.823158, 0.115534, 18.038622], [5.747326, 1.814854, 18.803402], [9.591658, -0.76681, 19.707881], [1.931955, 1.74057, 0.912631], [3.848558, 3.431818, 1.686341], [3.85325, 0.874911, 2.58945], [1.929598, 2.631013, 3.494224], [1.931992, 0.049635, 4.159835], [3.832984, 1.740462, 14.359757], [5.761247, 3.453282, 13.154649], [1.915005, 0.918923, 12.459251], [3.837914, 2.623705, 11.618755], [3.833889, 0.068675, 10.692003], [1.916573, 1.77639, 9.868179], [3.834767, 3.477979, 9.043418], [3.836455, 0.921496, 8.113513], [5.76251, 2.601277, 7.289181], [1.916135, 0.08367, 6.57308], [3.836553, 1.814329, 5.386284], [7.667969, 7.801865, 15.556864], [7.670056, 5.252711, 16.210746], [5.744583, 6.973375, 17.134529], [5.746839, 4.418419, 18.029217], [7.666606, 6.110762, 18.80064], [3.822935, 3.520895, 19.679398], [3.848452, 6.030098, 0.906441], [5.775787, 7.743296, 1.65346], [5.775294, 5.187119, 2.579885], [3.847525, 6.900364, 3.500477], [3.874422, 4.336206, 4.161001], [5.752004, 6.036825, 14.34701], [7.683575, 7.749762, 13.154499], [3.838251, 5.217509, 12.472759], [5.759038, 6.918572, 11.617628], [5.760374, 4.36995, 10.687615], [3.83656, 6.067177, 9.872668], [5.760986, 7.790801, 9.067816], [5.761927, 5.235291, 8.125449], [7.692755, 6.928727, 7.267264], [3.859559, 4.375742, 6.577928], [5.767978, 6.088595, 5.383254], [1.901447, 3.499649, 15.556887], [1.897729, 0.953951, 16.213796], [7.668052, 2.678187, 17.134982], [7.66755, 0.121485, 18.028844], [1.898462, 1.815511, 18.803342], [5.741959, -0.767052, 19.708328], [5.776038, 1.73784, 0.902978], [7.703213, 3.432178, 1.685949], [7.697155, 0.874866, 2.589462], [5.774002, 2.569094, 3.486964], [5.775931, 0.033041, 4.166418], [7.673183, 1.736163, 14.347239], [1.914639, 3.456737, 13.156707], [5.75783, 0.917195, 12.478768], [7.680299, 2.62253, 11.61815], [7.686206, 0.06884, 10.691142], [5.759973, 1.773669, 9.877773], [7.686979, 3.477555, 9.043425], [7.687405, 0.92202, 8.113603], [1.918023, 2.654564, 7.275536], [5.761349, 0.084536, 6.571818], [7.699165, 1.81411, 5.387284], [3.822837, 7.805898, 15.559502], [3.82408, 5.254699, 16.213755], [1.903309, 6.973896, 17.135992], [1.899601, 4.420292, 18.031658], [3.82373, 6.110752, 18.810433], [7.666437, 3.534745, 19.712379], [7.704203, 6.030088, 0.906444], [1.931571, 7.721764, 1.694393], [1.930912, 5.176441, 2.633971], [7.700967, 6.900478, 3.498926], [7.676675, 4.334862, 4.161478], [1.910088, 6.03376, 14.345267], [3.836482, 7.750097, 13.156552], [7.679144, 5.217411, 12.473692], [1.915067, 6.920918, 11.610361], [1.915754, 4.357664, 10.712887], [7.684185, 6.067439, 9.872595], [1.916421, 7.764622, 9.034406], [1.917302, 5.220315, 8.079375], [3.832135, 6.929452, 7.268678], [7.663448, 4.37646, 6.578078], [1.924442, 6.109793, 5.369328]]}}, {"cell": "clean Σ9(221) tilt boundary", "k_mesh": [4, 4, 2], "energy_eV": -1147066.0286513057, "stress_GPa": [[1.8334, -0.0, -0.0], [-0.0, 0.2645, -0.0], [-0.0, -0.0, -0.5815]], "total_site_moment_bohr_magnetons": 0.0, "start_made_by": "relaxation in the learned potential PET-OMat", "start_angstrom": {"symbols": ["Ir", "Ir", "Ir", "Ir", "Ir", "Ir", "Ir", "Ir", "Ir", "Ir", "Ir", "Ir", "Ir", "Ir", "Ir", "Ir", "Ir", "Ir", "Ir", "Ir", "Ir", "Ir", "Ir", "Ir", "Ir", "Ir", "Ir", "Ir", "Ir", "Ir", "Ir", "Ir", "Ir", "Ir", "Ir", "Ir", "Ir", "Ir", "Ir", "Ir", "Ir", "Ir", "Ir", "Ir", "Ir", "Ir", "Ir", "Ir", "Ir", "Ir", "Ir", "Ir", "Ir", "Ir", "Ir", "Ir", "Ir", "Ir", "Ir", "Ir", "Ir", "Ir", "Ir", "Ir", "Ir", "Ir", "Ir", "Ir", "Ir", "Ir", "Ir", "Ir", "Ir", "Ir", "Ir", "Ir", "Ir", "Ir", "Ir", "Ir", "Ir", "Ir", "Ir", "Ir", "Ir", "Ir", "Ir", "Ir", "Ir", "Ir", "Ir", "Ir", "Ir", "Ir", "Ir", "Ir"], "cell": [[8.154992, 0.0, -0.0], [-0.0, 8.154992, -0.0], [0.0, 0.0, 21.099792]], "positions": [[0.678684, 7.547526, 16.382604], [2.037849, 1.568102, 17.001145], [0.678684, 3.905621, 17.550378], [2.037849, 6.122814, 18.220064], [0.678684, 0.233562, 18.90288], [2.037849, 2.520916, 19.515899], [0.678684, 4.768518, 20.141892], [2.037849, 7.015633, 20.797578], [0.678684, 1.164961, 0.329285], [2.037849, 3.412075, 0.98497], [0.678684, 5.659678, 1.610963], [2.037849, 7.947032, 2.223982], [0.678684, 2.05778, 2.906798], [2.037849, 4.274973, 3.576485], [0.678684, 6.612492, 4.125717], [2.037849, 0.633068, 4.744258], [2.037849, 3.47003, 15.294155], [0.678684, 5.645598, 14.675613], [2.037849, 7.983117, 14.126381], [0.678684, 2.045318, 13.456694], [2.037849, 4.311058, 12.773879], [0.678684, 6.598411, 12.160859], [2.037849, 0.691023, 11.534866], [0.678684, 2.938137, 10.879181], [2.037849, 5.242457, 10.247682], [0.678684, 7.489571, 9.591996], [2.037849, 1.582182, 8.966003], [0.678684, 3.869536, 8.352984], [2.037849, 6.135276, 7.670168], [0.678684, 0.197477, 7.000481], [2.037849, 2.534996, 6.451249], [0.678684, 4.710563, 5.832708], [3.397014, 7.547526, 16.382604], [4.75618, 1.568102, 17.001145], [3.397014, 3.905621, 17.550378], [4.75618, 6.122814, 18.220064], [3.397014, 0.233562, 18.90288], [4.75618, 2.520916, 19.515899], [3.397014, 4.768518, 20.141892], [4.75618, 7.015633, 20.797578], [3.397014, 1.164961, 0.329285], [4.75618, 3.412075, 0.98497], [3.397014, 5.659678, 1.610963], [4.75618, 7.947032, 2.223982], [3.397014, 2.05778, 2.906798], [4.75618, 4.274973, 3.576485], [3.397014, 6.612492, 4.125717], [4.75618, 0.633068, 4.744258], [4.75618, 3.47003, 15.294155], [3.397014, 5.645598, 14.675613], [4.75618, 7.983117, 14.126381], [3.397014, 2.045318, 13.456694], [4.75618, 4.311058, 12.773879], [3.397014, 6.598411, 12.160859], [4.75618, 0.691023, 11.534866], [3.397014, 2.938137, 10.879181], [4.75618, 5.242457, 10.247682], [3.397014, 7.489571, 9.591996], [4.75618, 1.582182, 8.966003], [3.397014, 3.869536, 8.352984], [4.75618, 6.135276, 7.670168], [3.397014, 0.197477, 7.000481], [4.75618, 2.534996, 6.451249], [3.397014, 4.710563, 5.832708], [6.115345, 7.547526, 16.382604], [7.47451, 1.568102, 17.001145], [6.115345, 3.905621, 17.550378], [7.47451, 6.122814, 18.220064], [6.115345, 0.233562, 18.90288], [7.47451, 2.520916, 19.515899], [6.115345, 4.768518, 20.141892], [7.47451, 7.015633, 20.797578], [6.115345, 1.164961, 0.329285], [7.47451, 3.412075, 0.98497], [6.115345, 5.659678, 1.610963], [7.47451, 7.947032, 2.223982], [6.115345, 2.05778, 2.906798], [7.47451, 4.274973, 3.576485], [6.115345, 6.612492, 4.125717], [7.47451, 0.633068, 4.744258], [7.47451, 3.47003, 15.294155], [6.115345, 5.645598, 14.675613], [7.47451, 7.983117, 14.126381], [6.115345, 2.045318, 13.456694], [7.47451, 4.311058, 12.773879], [6.115345, 6.598411, 12.160859], [7.47451, 0.691023, 11.534866], [6.115345, 2.938137, 10.879181], [7.47451, 5.242457, 10.247682], [6.115345, 7.489571, 9.591996], [7.47451, 1.582182, 8.966003], [6.115345, 3.869536, 8.352984], [7.47451, 6.135276, 7.670168], [6.115345, 0.197477, 7.000481], [7.47451, 2.534996, 6.451249], [6.115345, 4.710563, 5.832708]]}, "relaxed_by_dft_angstrom": {"symbols": ["Ir", "Ir", "Ir", "Ir", "Ir", "Ir", "Ir", "Ir", "Ir", "Ir", "Ir", "Ir", "Ir", "Ir", "Ir", "Ir", "Ir", "Ir", "Ir", "Ir", "Ir", "Ir", "Ir", "Ir", "Ir", "Ir", "Ir", "Ir", "Ir", "Ir", "Ir", "Ir", "Ir", "Ir", "Ir", "Ir", "Ir", "Ir", "Ir", "Ir", "Ir", "Ir", "Ir", "Ir", "Ir", "Ir", "Ir", "Ir", "Ir", "Ir", "Ir", "Ir", "Ir", "Ir", "Ir", "Ir", "Ir", "Ir", "Ir", "Ir", "Ir", "Ir", "Ir", "Ir", "Ir", "Ir", "Ir", "Ir", "Ir", "Ir", "Ir", "Ir", "Ir", "Ir", "Ir", "Ir", "Ir", "Ir", "Ir", "Ir", "Ir", "Ir", "Ir", "Ir", "Ir", "Ir", "Ir", "Ir", "Ir", "Ir", "Ir", "Ir", "Ir", "Ir", "Ir", "Ir"], "cell": [[8.154992, 0.0, 0.0], [0.0, 8.154992, 0.0], [0.0, 0.0, 21.099792]], "positions": [[0.678684, 7.545888, 16.38492], [2.037849, 1.570684, 17.001406], [0.678684, 3.912919, 17.555837], [2.037849, 6.133328, 18.237597], [0.678684, 0.245421, 18.905398], [2.037849, 2.519576, 19.513213], [0.678684, 4.77002, 20.144828], [2.037849, 7.016906, 20.796733], [0.678684, 1.163688, 0.330129], [2.037849, 3.410573, 0.982035], [0.678684, 5.661018, 1.613649], [2.037849, 7.935173, 2.221464], [0.678684, 2.047265, 2.889265], [2.037849, 4.267675, 3.571025], [0.678684, 6.609909, 4.125457], [2.037849, 0.634706, 4.741943], [2.037849, 3.468392, 15.291839], [0.678684, 5.64818, 14.675353], [2.037849, 7.990415, 14.120921], [0.678684, 2.055832, 13.439161], [2.037849, 4.322917, 12.77136], [0.678684, 6.597072, 12.163545], [2.037849, 0.692524, 11.531931], [0.678684, 2.93941, 10.880025], [2.037849, 5.241184, 10.246837], [0.678684, 7.488069, 9.594932], [2.037849, 1.583522, 8.963317], [0.678684, 3.857677, 8.355502], [2.037849, 6.124761, 7.687701], [0.678684, 0.190179, 7.005941], [2.037849, 2.532413, 6.45151], [0.678684, 4.712202, 5.835024], [3.397014, 7.545888, 16.38492], [4.75618, 1.570684, 17.001406], [3.397014, 3.912919, 17.555837], [4.75618, 6.133328, 18.237597], [3.397014, 0.245421, 18.905398], [4.75618, 2.519576, 19.513213], [3.397014, 4.77002, 20.144828], [4.75618, 7.016906, 20.796733], [3.397014, 1.163688, 0.330129], [4.75618, 3.410573, 0.982035], [3.397014, 5.661018, 1.613649], [4.75618, 7.935173, 2.221464], [3.397014, 2.047265, 2.889265], [4.75618, 4.267675, 3.571025], [3.397014, 6.609909, 4.125457], [4.75618, 0.634706, 4.741943], [4.75618, 3.468392, 15.291839], [3.397014, 5.64818, 14.675353], [4.75618, 7.990415, 14.120921], [3.397014, 2.055832, 13.439161], [4.75618, 4.322917, 12.77136], [3.397014, 6.597072, 12.163545], [4.75618, 0.692524, 11.531931], [3.397014, 2.93941, 10.880025], [4.75618, 5.241184, 10.246837], [3.397014, 7.488069, 9.594932], [4.75618, 1.583522, 8.963317], [3.397014, 3.857677, 8.355502], [4.75618, 6.124761, 7.687701], [3.397014, 0.190179, 7.005941], [4.75618, 2.532413, 6.45151], [3.397014, 4.712202, 5.835024], [6.115345, 7.545888, 16.38492], [7.47451, 1.570684, 17.001406], [6.115345, 3.912919, 17.555837], [7.47451, 6.133328, 18.237597], [6.115345, 0.245421, 18.905398], [7.47451, 2.519576, 19.513213], [6.115345, 4.77002, 20.144828], [7.47451, 7.016906, 20.796733], [6.115345, 1.163688, 0.330129], [7.47451, 3.410573, 0.982035], [6.115345, 5.661018, 1.613649], [7.47451, 7.935173, 2.221464], [6.115345, 2.047265, 2.889265], [7.47451, 4.267675, 3.571025], [6.115345, 6.609909, 4.125457], [7.47451, 0.634706, 4.741943], [7.47451, 3.468392, 15.291839], [6.115345, 5.64818, 14.675353], [7.47451, 7.990415, 14.120921], [6.115345, 2.055832, 13.439161], [7.47451, 4.322917, 12.77136], [6.115345, 6.597072, 12.163545], [7.47451, 0.692524, 11.531931], [6.115345, 2.93941, 10.880025], [7.47451, 5.241184, 10.246837], [6.115345, 7.488069, 9.594932], [7.47451, 1.583522, 8.963317], [6.115345, 3.857677, 8.355502], [7.47451, 6.124761, 7.687701], [6.115345, 0.190179, 7.005941], [7.47451, 2.532413, 6.45151], [6.115345, 4.712202, 5.835024]]}}, {"cell": "Σ9(221) tilt boundary with one Ta", "site": "in place of one Ir, 0.1 Å from site 6, with like sites only 2.70 Å apart, 12 neighbours at 2.65–2.79 Å and the next at 3.77", "energy_from_the_grain_eV": -0.356, "k_mesh": [4, 4, 2], "energy_eV": -1145064.4299484082, "stress_GPa": [[1.1332, -0.0, -0.0], [-0.0, -0.4916, -0.2896], [-0.0, -0.2896, -1.0671]], "total_site_moment_bohr_magnetons": 0.0, "start_made_by": "relaxation in the learned potential PET-OMat", "start_angstrom": {"symbols": ["Ir", "Ir", "Ir", "Ir", "Ir", "Ir", "Ir", "Ir", "Ir", "Ir", "Ta", "Ir", "Ir", "Ir", "Ir", "Ir", "Ir", "Ir", "Ir", "Ir", "Ir", "Ir", "Ir", "Ir", "Ir", "Ir", "Ir", "Ir", "Ir", "Ir", "Ir", "Ir", "Ir", "Ir", "Ir", "Ir", "Ir", "Ir", "Ir", "Ir", "Ir", "Ir", "Ir", "Ir", "Ir", "Ir", "Ir", "Ir", "Ir", "Ir", "Ir", "Ir", "Ir", "Ir", "Ir", "Ir", "Ir", "Ir", "Ir", "Ir", "Ir", "Ir", "Ir", "Ir", "Ir", "Ir", "Ir", "Ir", "Ir", "Ir", "Ir", "Ir", "Ir", "Ir", "Ir", "Ir", "Ir", "Ir", "Ir", "Ir", "Ir", "Ir", "Ir", "Ir", "Ir", "Ir", "Ir", "Ir", "Ir", "Ir", "Ir", "Ir", "Ir", "Ir", "Ir", "Ir"], "cell": [[8.154992, 0.0, 0.0], [0.0, 8.154992, 0.0], [0.0, 0.0, 21.099792]], "positions": [[0.679628, 7.546906, 16.388349], [2.037382, 1.572536, 16.996211], [0.679628, 3.92231, 17.534208], [2.037023, 6.135016, 18.240626], [0.679628, 0.248279, 18.908091], [2.039646, 2.510068, 19.518344], [0.679628, 4.762639, 20.146034], [2.031255, 7.008339, 20.793569], [0.679628, 1.158419, 0.33256], [2.035139, 3.401376, 0.98112], [0.679628, 5.646879, 1.690667], [2.042588, 7.939559, 2.221016], [0.679628, 2.042582, 2.883756], [2.038415, 4.237117, 3.591383], [0.679628, 6.624287, 4.160965], [2.041452, 0.652156, 4.743067], [2.040137, 3.471958, 15.291899], [0.679628, 5.651817, 14.680427], [2.0378, 7.996598, 14.124392], [0.679628, 2.061734, 13.442059], [2.039055, 4.330089, 12.774192], [0.679628, 6.604931, 12.168503], [2.038917, 0.701505, 11.536749], [0.679628, 2.948673, 10.885424], [2.038209, 5.250747, 10.250924], [0.679628, 7.499927, 9.600637], [2.039874, 1.594958, 8.969756], [0.679628, 3.86659, 8.360981], [2.035682, 6.138141, 7.693937], [0.679628, 0.213818, 7.018727], [2.042155, 2.547439, 6.455373], [0.679628, 4.719682, 5.845638], [3.400132, 7.548145, 16.379982], [4.757124, 1.578207, 17.017256], [3.393456, 3.914092, 17.56249], [4.757124, 6.133132, 18.242634], [3.410493, 0.25471, 18.882945], [4.757124, 2.522926, 19.527175], [3.398882, 4.77167, 20.153875], [4.757124, 7.013438, 20.810162], [3.411657, 1.126742, 0.325677], [4.757124, 3.41568, 0.981981], [3.361146, 5.655935, 1.623874], [4.757124, 7.921307, 2.229231], [3.416222, 2.065835, 2.895247], [4.757124, 4.259595, 3.581685], [3.394946, 6.613535, 4.132625], [4.757124, 0.635746, 4.746816], [4.757124, 3.470465, 15.298712], [3.398547, 5.65223, 14.676837], [4.757124, 7.994, 14.118209], [3.398873, 2.061694, 13.443653], [4.757124, 4.329156, 12.776464], [3.397503, 6.604788, 12.166635], [4.757124, 0.700034, 11.533469], [3.398302, 2.947995, 10.886115], [4.757124, 5.250511, 10.253254], [3.397757, 7.498762, 9.599701], [4.757124, 1.595006, 8.966635], [3.39874, 3.8673, 8.363018], [4.757124, 6.139547, 7.699501], [3.397682, 0.202491, 7.011635], [4.757124, 2.544554, 6.451798], [3.40459, 4.736356, 5.851214], [6.114115, 7.548145, 16.379982], [7.476866, 1.572536, 16.996211], [6.120791, 3.914092, 17.56249], [7.477225, 6.135016, 18.240626], [6.103755, 0.25471, 18.882945], [7.474602, 2.510068, 19.518344], [6.115366, 4.77167, 20.153875], [7.482993, 7.008339, 20.793569], [6.102591, 1.126742, 0.325677], [7.479109, 3.401376, 0.98112], [6.153101, 5.655935, 1.623874], [7.47166, 7.939559, 2.221016], [6.098026, 2.065835, 2.895247], [7.475833, 4.237117, 3.591383], [6.119302, 6.613535, 4.132625], [7.472796, 0.652156, 4.743067], [7.474111, 3.471958, 15.291899], [6.1157, 5.65223, 14.676837], [7.476447, 7.996598, 14.124392], [6.115374, 2.061694, 13.443653], [7.475192, 4.330089, 12.774192], [6.116745, 6.604788, 12.166635], [7.475331, 0.701505, 11.536749], [6.115946, 2.947995, 10.886115], [7.476039, 5.250747, 10.250924], [6.116491, 7.498762, 9.599701], [7.474373, 1.594958, 8.969756], [6.115508, 3.8673, 8.363018], [7.478566, 6.138141, 7.693937], [6.116565, 0.202491, 7.011635], [7.472093, 2.547439, 6.455373], [6.109658, 4.736356, 5.851214]]}, "relaxed_by_dft_angstrom": {"symbols": ["Ir", "Ir", "Ir", "Ir", "Ir", "Ir", "Ir", "Ir", "Ir", "Ir", "Ta", "Ir", "Ir", "Ir", "Ir", "Ir", "Ir", "Ir", "Ir", "Ir", "Ir", "Ir", "Ir", "Ir", "Ir", "Ir", "Ir", "Ir", "Ir", "Ir", "Ir", "Ir", "Ir", "Ir", "Ir", "Ir", "Ir", "Ir", "Ir", "Ir", "Ir", "Ir", "Ir", "Ir", "Ir", "Ir", "Ir", "Ir", "Ir", "Ir", "Ir", "Ir", "Ir", "Ir", "Ir", "Ir", "Ir", "Ir", "Ir", "Ir", "Ir", "Ir", "Ir", "Ir", "Ir", "Ir", "Ir", "Ir", "Ir", "Ir", "Ir", "Ir", "Ir", "Ir", "Ir", "Ir", "Ir", "Ir", "Ir", "Ir", "Ir", "Ir", "Ir", "Ir", "Ir", "Ir", "Ir", "Ir", "Ir", "Ir", "Ir", "Ir", "Ir", "Ir", "Ir", "Ir"], "cell": [[8.154992, 0.0, 0.0], [0.0, 8.154992, 0.0], [0.0, 0.0, 21.099792]], "positions": [[0.679628, 7.543242, 16.39161], [2.040329, 1.56937, 16.993385], [0.679628, 3.918838, 17.537132], [2.03564, 6.130462, 18.235606], [0.679628, 0.248423, 18.907198], [2.038498, 2.50861, 19.51625], [0.679628, 4.76079, 20.153919], [2.025994, 7.007328, 20.794807], [0.679628, 1.156423, 0.332888], [2.032855, 3.395081, 0.982176], [0.679628, 5.641399, 1.702338], [2.039851, 7.943465, 2.218247], [0.679628, 2.044308, 2.885499], [2.037204, 4.234302, 3.595688], [0.679628, 6.615244, 4.163148], [2.03943, 0.651519, 4.74534], [2.04132, 3.474813, 15.291707], [0.679628, 5.654128, 14.677174], [2.036815, 7.999865, 14.12786], [0.679628, 2.064562, 13.446228], [2.03826, 4.331403, 12.772827], [0.679628, 6.607269, 12.167214], [2.038739, 0.703247, 11.538033], [0.679628, 2.95009, 10.884993], [2.038713, 5.254404, 10.250354], [0.679628, 7.504081, 9.600658], [2.039796, 1.596615, 8.973264], [0.679628, 3.868734, 8.362365], [2.036227, 6.142289, 7.690481], [0.679628, 0.214462, 7.014363], [2.040791, 2.548953, 6.458063], [0.679628, 4.717316, 5.848999], [3.401783, 7.542367, 16.381224], [4.757124, 1.577299, 17.015756], [3.392602, 3.911842, 17.563301], [4.757124, 6.126902, 18.24467], [3.412194, 0.250393, 18.883528], [4.757124, 2.524193, 19.521351], [3.396478, 4.768802, 20.158649], [4.757124, 7.009928, 20.806403], [3.412684, 1.12746, 0.325384], [4.757124, 3.414037, 0.981901], [3.362006, 5.653715, 1.620892], [4.757124, 7.91869, 2.227292], [3.419488, 2.059948, 2.891665], [4.757124, 4.25644, 3.58717], [3.39304, 6.615976, 4.129528], [4.757124, 0.633155, 4.745919], [4.757124, 3.471855, 15.296397], [3.398355, 5.654058, 14.67481], [4.757124, 8.000088, 14.12221], [3.399097, 2.063147, 13.443744], [4.757124, 4.330509, 12.776144], [3.397276, 6.607661, 12.166758], [4.757124, 0.70229, 11.535612], [3.398563, 2.950211, 10.884396], [4.757124, 5.253369, 10.253309], [3.398138, 7.501804, 9.60066], [4.757124, 1.59816, 8.965746], [3.399061, 3.873417, 8.359861], [4.757124, 6.145213, 7.698729], [3.398034, 0.203807, 7.010473], [4.757124, 2.544039, 6.451007], [3.405213, 4.737196, 5.847455], [6.112465, 7.542367, 16.381224], [7.473919, 1.56937, 16.993385], [6.121646, 3.911842, 17.563301], [7.478608, 6.130462, 18.235606], [6.102054, 0.250393, 18.883528], [7.47575, 2.50861, 19.51625], [6.117769, 4.768802, 20.158649], [7.488254, 7.007328, 20.794807], [6.101564, 1.12746, 0.325384], [7.481393, 3.395081, 0.982176], [6.152242, 5.653715, 1.620892], [7.474397, 7.943465, 2.218247], [6.094759, 2.059948, 2.891665], [7.477044, 4.234302, 3.595688], [6.121208, 6.615976, 4.129528], [7.474817, 0.651519, 4.74534], [7.472927, 3.474813, 15.291707], [6.115893, 5.654058, 14.67481], [7.477433, 7.999865, 14.12786], [6.11515, 2.063147, 13.443744], [7.475987, 4.331403, 12.772827], [6.116971, 6.607661, 12.166758], [7.475509, 0.703247, 11.538033], [6.115685, 2.950211, 10.884396], [7.475535, 5.254404, 10.250354], [6.11611, 7.501804, 9.60066], [7.474452, 1.596615, 8.973264], [6.115187, 3.873417, 8.359861], [7.478021, 6.142289, 7.690481], [6.116213, 0.203807, 7.010473], [7.473457, 2.548953, 6.458063], [6.109035, 4.737196, 5.847455]]}}, {"cell": "Σ9(221) tilt boundary with one Ta", "site": "in place of one Ir, 0.2 Å from site 2, with like sites only 2.72 Å apart, 11 neighbours at 2.57–3.06 Å and the next at 3.66", "energy_from_the_grain_eV": -0.067, "k_mesh": [4, 4, 2], "energy_eV": -1145064.141135185, "stress_GPa": [[1.2446, -0.0, -0.0], [-0.0, -0.5869, -0.1825], [-0.0, -0.1825, -1.0963]], "total_site_moment_bohr_magnetons": 0.0, "start_made_by": "relaxation in the learned potential PET-OMat", "start_angstrom": {"symbols": ["Ir", "Ir", "Ir", "Ir", "Ir", "Ir", "Ir", "Ir", "Ir", "Ir", "Ir", "Ir", "Ir", "Ir", "Ir", "Ir", "Ir", "Ir", "Ir", "Ir", "Ir", "Ir", "Ir", "Ir", "Ir", "Ir", "Ir", "Ir", "Ir", "Ir", "Ir", "Ir", "Ir", "Ir", "Ir", "Ir", "Ir", "Ir", "Ir", "Ir", "Ir", "Ir", "Ir", "Ir", "Ir", "Ir", "Ir", "Ir", "Ir", "Ir", "Ir", "Ir", "Ir", "Ir", "Ir", "Ir", "Ir", "Ir", "Ir", "Ir", "Ir", "Ir", "Ir", "Ir", "Ir", "Ir", "Ir", "Ir", "Ir", "Ir", "Ir", "Ir", "Ir", "Ir", "Ir", "Ir", "Ir", "Ir", "Ir", "Ir", "Ir", "Ta", "Ir", "Ir", "Ir", "Ir", "Ir", "Ir", "Ir", "Ir", "Ir", "Ir", "Ir", "Ir", "Ir", "Ir"], "cell": [[8.154992, 0.0, 0.0], [0.0, 8.154992, 0.0], [0.0, 0.0, 21.099792]], "positions": [[0.666837, 7.573202, 16.380877], [2.038793, 1.577933, 17.015438], [0.68259, 3.938523, 17.546602], [2.038793, 6.153622, 18.236776], [0.683482, 0.257127, 18.918048], [2.038793, 2.54323, 19.514905], [0.67609, 4.79258, 20.144808], [2.038793, 7.029505, 20.805768], [0.681086, 1.18161, 0.337414], [2.038793, 3.430383, 0.982373], [0.679297, 5.676682, 1.621192], [2.038793, 7.951717, 2.223884], [0.680395, 2.064203, 2.89448], [2.038793, 4.282351, 3.570231], [0.68035, 6.622022, 4.134427], [2.038793, 0.647853, 4.742234], [2.038793, 3.450397, 15.279531], [0.672151, 5.642756, 14.671806], [2.038793, 7.970525, 14.12159], [0.691327, 2.054547, 13.408587], [2.038793, 4.29617, 12.767475], [0.680075, 6.580517, 12.170263], [2.038793, 0.666085, 11.520921], [0.687232, 2.919715, 10.857988], [2.038793, 5.229942, 10.250277], [0.675142, 7.475246, 9.593566], [2.038793, 1.580535, 8.970037], [0.677887, 3.856928, 8.351538], [2.038793, 6.119506, 7.688264], [0.682781, 0.185038, 7.006673], [2.038793, 2.529616, 6.459234], [0.680567, 4.70792, 5.832901], [3.410749, 7.573202, 16.380877], [4.74911, 1.606789, 17.074964], [3.394996, 3.938523, 17.546602], [4.760908, 6.155645, 18.225088], [3.394105, 0.257127, 18.918048], [4.755687, 2.54509, 19.535379], [3.401496, 4.79258, 20.144808], [4.755569, 7.030239, 20.802375], [3.3965, 1.18161, 0.337414], [4.756638, 3.431439, 0.990198], [3.398289, 5.676682, 1.621192], [4.756968, 7.949195, 2.227585], [3.397191, 2.064203, 2.89448], [4.757475, 4.28186, 3.576236], [3.397236, 6.622022, 4.134427], [4.758265, 0.646357, 4.745226], [4.717478, 3.393705, 15.27951], [3.405435, 5.642756, 14.671806], [4.750879, 7.974688, 14.109849], [3.386259, 2.054547, 13.408587], [4.776873, 4.333378, 12.786148], [3.397511, 6.580517, 12.170263], [4.760506, 0.676639, 11.532285], [3.390355, 2.919715, 10.857988], [4.762352, 5.237685, 10.255419], [3.402444, 7.475246, 9.593566], [4.760151, 1.578495, 8.961774], [3.399699, 3.856928, 8.351538], [4.755237, 6.115544, 7.688924], [3.394805, 0.185038, 7.006673], [4.758941, 2.533509, 6.454768], [3.397019, 4.70792, 5.832901], [6.116289, 7.644336, 16.393904], [7.483468, 1.606789, 17.074964], [6.116289, 3.953123, 17.50099], [7.471671, 6.155645, 18.225088], [6.116289, 0.263531, 18.940297], [7.476891, 2.54509, 19.535379], [6.116289, 4.787819, 20.138868], [7.477009, 7.030239, 20.802375], [6.116289, 1.184722, 0.346173], [7.47594, 3.431439, 0.990198], [6.116289, 5.676754, 1.616601], [7.47561, 7.949195, 2.227585], [6.116289, 2.063581, 2.896057], [7.475103, 4.28186, 3.576236], [6.116289, 6.619484, 4.131436], [7.474313, 0.646357, 4.745226], [7.5151, 3.393705, 15.27951], [6.116289, 5.568205, 14.88022], [7.481699, 7.974688, 14.109849], [6.116289, 2.04379, 13.436012], [7.455705, 4.333378, 12.786148], [6.116289, 6.575079, 12.220909], [7.472073, 0.676639, 11.532285], [6.116289, 2.932269, 10.893902], [7.470226, 5.237685, 10.255419], [6.116289, 7.490185, 9.568714], [7.472427, 1.578495, 8.961774], [6.116289, 3.853588, 8.364574], [7.477341, 6.115544, 7.688924], [6.116289, 0.17993, 7.0096], [7.473637, 2.533509, 6.454768], [6.116289, 4.709032, 5.837196]]}, "relaxed_by_dft_angstrom": {"symbols": ["Ir", "Ir", "Ir", "Ir", "Ir", "Ir", "Ir", "Ir", "Ir", "Ir", "Ir", "Ir", "Ir", "Ir", "Ir", "Ir", "Ir", "Ir", "Ir", "Ir", "Ir", "Ir", "Ir", "Ir", "Ir", "Ir", "Ir", "Ir", "Ir", "Ir", "Ir", "Ir", "Ir", "Ir", "Ir", "Ir", "Ir", "Ir", "Ir", "Ir", "Ir", "Ir", "Ir", "Ir", "Ir", "Ir", "Ir", "Ir", "Ir", "Ir", "Ir", "Ir", "Ir", "Ir", "Ir", "Ir", "Ir", "Ir", "Ir", "Ir", "Ir", "Ir", "Ir", "Ir", "Ir", "Ir", "Ir", "Ir", "Ir", "Ir", "Ir", "Ir", "Ir", "Ir", "Ir", "Ir", "Ir", "Ir", "Ir", "Ir", "Ir", "Ta", "Ir", "Ir", "Ir", "Ir", "Ir", "Ir", "Ir", "Ir", "Ir", "Ir", "Ir", "Ir", "Ir", "Ir"], "cell": [[8.154992, 0.0, 0.0], [0.0, 8.154992, 0.0], [0.0, 0.0, 21.099792]], "positions": [[0.665518, 7.573052, 16.384299], [2.038793, 1.574866, 17.008794], [0.688015, 3.932775, 17.555858], [2.038793, 6.151553, 18.240364], [0.682447, 0.262147, 18.916455], [2.038793, 2.543499, 19.515673], [0.676071, 4.789826, 20.149936], [2.038793, 7.028612, 20.803803], [0.681914, 1.181125, 0.338253], [2.038793, 3.42771, 0.985941], [0.6804, 5.676891, 1.621575], [2.038793, 7.954103, 2.223425], [0.679091, 2.06627, 2.897055], [2.038793, 4.286033, 3.570138], [0.680263, 6.62346, 4.135298], [2.038793, 0.649353, 4.740783], [2.038793, 3.454486, 15.277753], [0.677212, 5.65242, 14.66145], [2.038793, 7.973686, 14.124582], [0.692585, 2.054725, 13.405956], [2.038793, 4.297282, 12.76121], [0.677333, 6.581045, 12.167997], [2.038793, 0.663487, 11.522396], [0.690426, 2.918818, 10.855891], [2.038793, 5.230331, 10.245472], [0.673404, 7.476534, 9.593739], [2.038793, 1.575007, 8.962827], [0.677337, 3.858802, 8.351239], [2.038793, 6.119513, 7.68737], [0.684614, 0.184167, 7.002578], [2.038793, 2.531826, 6.456963], [0.680032, 4.709714, 5.832084], [3.412068, 7.573052, 16.384299], [4.756786, 1.605345, 17.067874], [3.389572, 3.932775, 17.555858], [4.761285, 6.152951, 18.22553], [3.395139, 0.262147, 18.916455], [4.757706, 2.543805, 19.536673], [3.401515, 4.789826, 20.149936], [4.755582, 7.03163, 20.80035], [3.395672, 1.181125, 0.338253], [4.757133, 3.431102, 0.991849], [3.397186, 5.676891, 1.621575], [4.756105, 7.951261, 2.229406], [3.398496, 2.06627, 2.897055], [4.758269, 4.285619, 3.57398], [3.397323, 6.62346, 4.135298], [4.75699, 0.646416, 4.746592], [4.710024, 3.389082, 15.282726], [3.400374, 5.65242, 14.66145], [4.747517, 7.980574, 14.114927], [3.385001, 2.054725, 13.405956], [4.778027, 4.327198, 12.786951], [3.400253, 6.581045, 12.167997], [4.758896, 0.680524, 11.531902], [3.38716, 2.918818, 10.855891], [4.76411, 5.236505, 10.255433], [3.404182, 7.476534, 9.593739], [4.761354, 1.578031, 8.959272], [3.400249, 3.858802, 8.351239], [4.755172, 6.118338, 7.685606], [3.392972, 0.184167, 7.002578], [4.759811, 2.535118, 6.455929], [3.397554, 4.709714, 5.832084], [6.116289, 7.621046, 16.397049], [7.475792, 1.605345, 17.067874], [6.116289, 3.955488, 17.495764], [7.471293, 6.152951, 18.22553], [6.116289, 0.263272, 18.944785], [7.474872, 2.543805, 19.536673], [6.116289, 4.784992, 20.139718], [7.476996, 7.03163, 20.80035], [6.116289, 1.183934, 0.348758], [7.475445, 3.431102, 0.991849], [6.116289, 5.677159, 1.615716], [7.476473, 7.951261, 2.229406], [6.116289, 2.064203, 2.901266], [7.474309, 4.285619, 3.57398], [6.116289, 6.6193, 4.129917], [7.475588, 0.646416, 4.746592], [7.522554, 3.389082, 15.282726], [6.116289, 5.546206, 14.880284], [7.485061, 7.980574, 14.114927], [6.116289, 2.039801, 13.443773], [7.454551, 4.327198, 12.786951], [6.116289, 6.586209, 12.226003], [7.473682, 0.680524, 11.531902], [6.116289, 2.933453, 10.8929], [7.468468, 5.236505, 10.255433], [6.116289, 7.494948, 9.573067], [7.471224, 1.578031, 8.959272], [6.116289, 3.855335, 8.365107], [7.477406, 6.118338, 7.685606], [6.116289, 0.176968, 7.009933], [7.472767, 2.535118, 6.455929], [6.116289, 4.708353, 5.837322]]}}, {"cell": "Σ9(221) tilt boundary with one Ta", "site": "in place of one Ir, 0.1 Å from site 4, with like sites only 2.72 Å apart, 11 neighbours at 2.68–2.77 Å and the next at 3.74", "energy_from_the_grain_eV": 0.067, "k_mesh": [4, 4, 2], "energy_eV": -1145064.0079401645, "stress_GPa": [[0.9072, -0.0, -0.0], [-0.0, -0.8739, 0.0688], [-0.0, 0.0688, -0.9421]], "total_site_moment_bohr_magnetons": 0.0, "start_made_by": "relaxation in the learned potential PET-OMat", "start_angstrom": {"symbols": ["Ir", "Ir", "Ir", "Ir", "Ir", "Ir", "Ir", "Ir", "Ir", "Ir", "Ir", "Ir", "Ir", "Ir", "Ir", "Ir", "Ir", "Ir", "Ir", "Ir", "Ir", "Ir", "Ir", "Ir", "Ir", "Ir", "Ir", "Ir", "Ta", "Ir", "Ir", "Ir", "Ir", "Ir", "Ir", "Ir", "Ir", "Ir", "Ir", "Ir", "Ir", "Ir", "Ir", "Ir", "Ir", "Ir", "Ir", "Ir", "Ir", "Ir", "Ir", "Ir", "Ir", "Ir", "Ir", "Ir", "Ir", "Ir", "Ir", "Ir", "Ir", "Ir", "Ir", "Ir", "Ir", "Ir", "Ir", "Ir", "Ir", "Ir", "Ir", "Ir", "Ir", "Ir", "Ir", "Ir", "Ir", "Ir", "Ir", "Ir", "Ir", "Ir", "Ir", "Ir", "Ir", "Ir", "Ir", "Ir", "Ir", "Ir", "Ir", "Ir", "Ir", "Ir", "Ir", "Ir"], "cell": [[8.154992, 0.0, 0.0], [0.0, 8.154992, 0.0], [0.0, 0.0, 21.099792]], "positions": [[0.681455, 7.561514, 16.389325], [2.038793, 1.586096, 17.010474], [0.679862, 3.929148, 17.559952], [2.038793, 6.151899, 18.243884], [0.679844, 0.264972, 18.909741], [2.038793, 2.537727, 19.519992], [0.680093, 4.790619, 20.149335], [2.038793, 7.040272, 20.800091], [0.679966, 1.1817, 0.33854], [2.038793, 3.432865, 0.983496], [0.681596, 5.69136, 1.617755], [2.038793, 7.95176, 2.234863], [0.678701, 2.071419, 2.891413], [2.038793, 4.297228, 3.548465], [0.684094, 6.629784, 4.166786], [2.038793, 0.66596, 4.740696], [2.038793, 3.468488, 15.296026], [0.677118, 5.648879, 14.688931], [2.038793, 7.977592, 14.118805], [0.681648, 2.046935, 13.450682], [2.038793, 4.307681, 12.804764], [0.6838, 6.586203, 12.163505], [2.038793, 0.683409, 11.534482], [0.68135, 2.929065, 10.885297], [2.038793, 5.23531, 10.230252], [0.687595, 7.467334, 9.59593], [2.038793, 1.5668, 8.975157], [0.684778, 3.844824, 8.362083], [2.038793, 6.120693, 7.594235], [0.672849, 0.207373, 7.019775], [2.038793, 2.507567, 6.486425], [0.677263, 4.625525, 5.80291], [3.396131, 7.561514, 16.389325], [4.757762, 1.582611, 17.009421], [3.397724, 3.929148, 17.559952], [4.75645, 6.151749, 18.243787], [3.397742, 0.264972, 18.909741], [4.75726, 2.537949, 19.519569], [3.397494, 4.790619, 20.149335], [4.757325, 7.040085, 20.800576], [3.39762, 1.1817, 0.33854], [4.757941, 3.432214, 0.982304], [3.395991, 5.69136, 1.617755], [4.755975, 7.950995, 2.23492], [3.398885, 2.071419, 2.891413], [4.767664, 4.314076, 3.533027], [3.393492, 6.629784, 4.166786], [4.758886, 0.666654, 4.743765], [4.760558, 3.465918, 15.29448], [3.400468, 5.648879, 14.688931], [4.756751, 7.978768, 14.127815], [3.395938, 2.046935, 13.450682], [4.753772, 4.320358, 12.777345], [3.393787, 6.586203, 12.163505], [4.766358, 0.691939, 11.557621], [3.396236, 2.929065, 10.885297], [4.756071, 5.234956, 10.24788], [3.389991, 7.467334, 9.59593], [4.772881, 1.547597, 8.98129], [3.392808, 3.844824, 8.362083], [4.727161, 6.096489, 7.699285], [3.404737, 0.207373, 7.019775], [4.78488, 2.524009, 6.483097], [3.400323, 4.625525, 5.80291], [6.116289, 7.55883, 16.389762], [7.474816, 1.582611, 17.009421], [6.116289, 3.930138, 17.558199], [7.476128, 6.151749, 18.243787], [6.116289, 0.263757, 18.910743], [7.475318, 2.537949, 19.519569], [6.116289, 4.790876, 20.146603], [7.475253, 7.040085, 20.800576], [6.116289, 1.180842, 0.338822], [7.474638, 3.432214, 0.982304], [6.116289, 5.694422, 1.612669], [7.476604, 7.950995, 2.23492], [6.116289, 2.071758, 2.891336], [7.464914, 4.314076, 3.533027], [6.116289, 6.629961, 4.164515], [7.473692, 0.666654, 4.743765], [7.47202, 3.465918, 15.29448], [6.116289, 5.646623, 14.686332], [7.475827, 7.978768, 14.127815], [6.116289, 2.046729, 13.439363], [7.478806, 4.320358, 12.777345], [6.116289, 6.58729, 12.166902], [7.46622, 0.691939, 11.557621], [6.116289, 2.93819, 10.889584], [7.476507, 5.234956, 10.24788], [6.116289, 7.474041, 9.586335], [7.459698, 1.547597, 8.98129], [6.116289, 3.853904, 8.374539], [7.505417, 6.096489, 7.699285], [6.116289, 0.139718, 6.99211], [7.447699, 2.524009, 6.483097], [6.116289, 4.678074, 5.83194]]}, "relaxed_by_dft_angstrom": {"symbols": ["Ir", "Ir", "Ir", "Ir", "Ir", "Ir", "Ir", "Ir", "Ir", "Ir", "Ir", "Ir", "Ir", "Ir", "Ir", "Ir", "Ir", "Ir", "Ir", "Ir", "Ir", "Ir", "Ir", "Ir", "Ir", "Ir", "Ir", "Ir", "Ta", "Ir", "Ir", "Ir", "Ir", "Ir", "Ir", "Ir", "Ir", "Ir", "Ir", "Ir", "Ir", "Ir", "Ir", "Ir", "Ir", "Ir", "Ir", "Ir", "Ir", "Ir", "Ir", "Ir", "Ir", "Ir", "Ir", "Ir", "Ir", "Ir", "Ir", "Ir", "Ir", "Ir", "Ir", "Ir", "Ir", "Ir", "Ir", "Ir", "Ir", "Ir", "Ir", "Ir", "Ir", "Ir", "Ir", "Ir", "Ir", "Ir", "Ir", "Ir", "Ir", "Ir", "Ir", "Ir", "Ir", "Ir", "Ir", "Ir", "Ir", "Ir", "Ir", "Ir", "Ir", "Ir", "Ir", "Ir"], "cell": [[8.154992, 0.0, 0.0], [0.0, 8.154992, 0.0], [0.0, 0.0, 21.099792]], "positions": [[0.681381, 7.564593, 16.389259], [2.038793, 1.587332, 17.015221], [0.678647, 3.933205, 17.556008], [2.038793, 6.149063, 18.242978], [0.680273, 0.261986, 18.910721], [2.038793, 2.537552, 19.519642], [0.680126, 4.787348, 20.151639], [2.038793, 7.035869, 20.79983], [0.679991, 1.179246, 0.334897], [2.038793, 3.424335, 0.985967], [0.681411, 5.682458, 1.617191], [2.038793, 7.954398, 2.230913], [0.679069, 2.062974, 2.898271], [2.038793, 4.285549, 3.55317], [0.684657, 6.622122, 4.147554], [2.038793, 0.649423, 4.744213], [2.038793, 3.4593, 15.295901], [0.678404, 5.646463, 14.692452], [2.038793, 7.969834, 14.114609], [0.682943, 2.046457, 13.452613], [2.038793, 4.30871, 12.813019], [0.685712, 6.589003, 12.160732], [2.038793, 0.686457, 11.539065], [0.683665, 2.935675, 10.883824], [2.038793, 5.239976, 10.22354], [0.686787, 7.472105, 9.592523], [2.038793, 1.569123, 8.980302], [0.687804, 3.847029, 8.357402], [2.038793, 6.131165, 7.599001], [0.678489, 0.217799, 7.024814], [2.038793, 2.509956, 6.478055], [0.685743, 4.641624, 5.805857], [3.396206, 7.564593, 16.389259], [4.757624, 1.582269, 17.011948], [3.39894, 3.933205, 17.556008], [4.754679, 6.148889, 18.242592], [3.397313, 0.261986, 18.910721], [4.757824, 2.538035, 19.518904], [3.397461, 4.787348, 20.151639], [4.75741, 7.035242, 20.801436], [3.397595, 1.179246, 0.334897], [4.757019, 3.425163, 0.985154], [3.396176, 5.682458, 1.617191], [4.7571, 7.953749, 2.232389], [3.398517, 2.062974, 2.898271], [4.767289, 4.303629, 3.537861], [3.392929, 6.622122, 4.147554], [4.762377, 0.648261, 4.753116], [4.763316, 3.461176, 15.294174], [3.399182, 5.646463, 14.692452], [4.755582, 7.97671, 14.127641], [3.394644, 2.046457, 13.452613], [4.752069, 4.324185, 12.779325], [3.391874, 6.589003, 12.160732], [4.768265, 0.694817, 11.558577], [3.393921, 2.935675, 10.883824], [4.756822, 5.23766, 10.244222], [3.390799, 7.472105, 9.592523], [4.77521, 1.558614, 8.987609], [3.389783, 3.847029, 8.357402], [4.735145, 6.108077, 7.692922], [3.399097, 0.217799, 7.024814], [4.786012, 2.530035, 6.475931], [3.391843, 4.641624, 5.805857], [6.116289, 7.558803, 16.391627], [7.474954, 1.582269, 17.011948], [6.116289, 3.931756, 17.555995], [7.477899, 6.148889, 18.242592], [6.116289, 0.259582, 18.912926], [7.474754, 2.538035, 19.518904], [6.116289, 4.788344, 20.148638], [7.475168, 7.035242, 20.801436], [6.116289, 1.181067, 0.333976], [7.475559, 3.425163, 0.985154], [6.116289, 5.685717, 1.608868], [7.475478, 7.953749, 2.232389], [6.116289, 2.06506, 2.898127], [7.465289, 4.303629, 3.537861], [6.116289, 6.617593, 4.139163], [7.470201, 0.648261, 4.753116], [7.469262, 3.461176, 15.294174], [6.116289, 5.645839, 14.687058], [7.476996, 7.97671, 14.127641], [6.116289, 2.048058, 13.443484], [7.48051, 4.324185, 12.779325], [6.116289, 6.590339, 12.168465], [7.464313, 0.694817, 11.558577], [6.116289, 2.948575, 10.893397], [7.475756, 5.23766, 10.244222], [6.116289, 7.479033, 9.586495], [7.457368, 1.558614, 8.987609], [6.116289, 3.860075, 8.369286], [7.497433, 6.108077, 7.692922], [6.116289, 0.162889, 7.011643], [7.446567, 2.530035, 6.475931], [6.116289, 4.688574, 5.834451]]}}, {"cell": "clean Σ5(100) twist boundary", "k_mesh": [4, 4, 2], "energy_eV": -1194859.4701847893, "stress_GPa": [[1.1588, 0.0, -0.0], [0.0, 1.1588, -0.0], [-0.0, -0.0, -0.0754]], "total_site_moment_bohr_magnetons": 0.0, "start_made_by": "relaxation in the learned potential PET-OMat", "start_angstrom": {"symbols": ["Ir", "Ir", "Ir", "Ir", "Ir", "Ir", "Ir", "Ir", "Ir", "Ir", "Ir", "Ir", "Ir", "Ir", "Ir", "Ir", "Ir", "Ir", "Ir", "Ir", "Ir", "Ir", "Ir", "Ir", "Ir", "Ir", "Ir", "Ir", "Ir", "Ir", "Ir", "Ir", "Ir", "Ir", "Ir", "Ir", "Ir", "Ir", "Ir", "Ir", "Ir", "Ir", "Ir", "Ir", "Ir", "Ir", "Ir", "Ir", "Ir", "Ir", "Ir", "Ir", "Ir", "Ir", "Ir", "Ir", "Ir", "Ir", "Ir", "Ir", "Ir", "Ir", "Ir", "Ir", "Ir", "Ir", "Ir", "Ir", "Ir", "Ir", "Ir", "Ir", "Ir", "Ir", "Ir", "Ir", "Ir", "Ir", "Ir", "Ir", "Ir", "Ir", "Ir", "Ir", "Ir", "Ir", "Ir", "Ir", "Ir", "Ir", "Ir", "Ir", "Ir", "Ir", "Ir", "Ir", "Ir", "Ir", "Ir", "Ir"], "cell": [[8.154992, -2.718331, 0.0], [2.718331, 8.154992, 0.0], [0.0, 0.0, 19.742347]], "positions": [[7.869283, 2.595822, 15.988412], [2.447901, 2.577723, 15.988412], [2.449311, 5.312743, 15.67118], [10.605713, 5.329432, 15.988412], [7.902661, -0.125328, 15.988412], [9.24627, 3.935602, 17.812352], [3.807344, 3.971553, 17.812352], [6.508831, 1.234114, 17.812352], [1.090146, 1.235247, 17.849702], [9.263113, 1.236379, 17.812352], [10.581943, 5.308382, 0.010557], [7.881611, -0.101558, 0.010557], [7.890333, 2.572052, 0.010557], [2.471671, 2.598773, 0.010557], [2.449311, 5.312743, 0.010557], [1.090146, 1.235247, 1.913758], [9.263113, 1.236379, 1.951109], [9.24627, 3.935602, 1.951109], [3.807344, 3.971553, 1.951109], [6.508831, 1.234114, 1.951109], [2.447901, 2.577723, 3.775049], [2.449311, 5.312743, 4.09228], [5.169051, 2.611102, 3.775049], [7.902661, -0.125328, 3.775049], [7.869283, 2.595822, 3.775049], [8.715669, 2.313693, 13.646222], [2.73003, 3.424109, 13.646222], [10.323584, 4.483046, 13.646222], [7.056275, 0.1568, 13.646222], [1.090146, 1.235247, 13.963454], [2.449311, 5.312743, 11.784931], [4.635667, 3.695446, 11.822282], [6.784939, 2.062438, 11.822282], [8.987006, 0.408056, 11.822282], [8.417947, 4.211709, 11.822282], [7.087378, 0.163186, 9.88173], [1.090146, 1.235247, 9.88173], [8.684567, 2.307308, 9.88173], [2.736415, 3.393007, 9.88173], [10.317198, 4.514148, 9.88173], [8.987006, 0.408056, 7.941179], [2.981285, 1.493379, 7.941179], [2.449311, 5.312743, 7.978529], [4.635667, 3.695446, 7.941179], [6.784939, 2.062438, 7.941179], [2.73003, 3.424109, 6.117239], [10.323584, 4.483046, 6.117239], [7.056275, 0.1568, 6.117239], [1.090146, 1.235247, 5.800007], [8.715669, 2.313693, 6.117239], [2.432621, -0.122508, 15.988412], [7.884562, 5.296053, 15.988412], [5.167641, -0.123918, 15.67118], [5.169051, 2.611102, 15.988412], [5.184331, 5.311333, 15.988412], [3.809609, 1.217271, 17.812352], [6.525674, -1.465108, 17.812352], [3.7905, 6.670776, 17.812352], [6.526807, 3.953578, 17.849702], [6.544783, 6.673041, 17.812352], [5.145281, 2.590051, 0.010557], [5.163281, 5.335103, 0.010557], [2.453672, -0.146278, 0.010557], [7.908332, 5.317104, 0.010557], [5.167641, -0.123918, 0.010557], [6.526807, 3.953578, 1.913758], [6.544783, 6.673041, 1.951109], [3.809609, 1.217271, 1.951109], [6.525674, -1.465108, 1.951109], [3.7905, 6.670776, 1.951109], [7.884562, 5.296053, 3.775049], [5.167641, -0.123918, 4.09228], [10.605713, 5.329432, 3.775049], [5.184331, 5.311333, 3.775049], [2.432621, -0.122508, 3.775049], [3.279008, -0.404637, 13.646222], [8.166691, 6.14244, 13.646222], [4.886923, 1.764716, 13.646222], [4.337945, 5.593462, 13.646222], [6.526807, 3.953578, 13.963454], [5.167641, -0.123918, 11.784931], [7.353997, -1.741215, 11.822282], [4.066608, 7.499099, 11.822282], [6.268675, 5.844717, 11.822282], [2.981285, 1.493379, 11.822282], [4.369047, 5.599847, 9.88173], [6.526807, 3.953578, 9.88173], [3.247905, -0.411023, 9.88173], [8.173077, 6.111337, 9.88173], [4.880537, 1.795818, 9.88173], [6.268675, 5.844717, 7.941179], [8.417947, 4.211709, 7.941179], [5.167641, -0.123918, 7.978529], [7.353997, -1.741215, 7.941179], [4.066608, 7.499099, 7.941179], [8.166691, 6.14244, 6.117239], [4.886923, 1.764716, 6.117239], [4.337945, 5.593462, 6.117239], [6.526807, 3.953578, 5.800007], [3.279008, -0.404637, 6.117239]]}, "relaxed_by_dft_angstrom": {"symbols": ["Ir", "Ir", "Ir", "Ir", "Ir", "Ir", "Ir", "Ir", "Ir", "Ir", "Ir", "Ir", "Ir", "Ir", "Ir", "Ir", "Ir", "Ir", "Ir", "Ir", "Ir", "Ir", "Ir", "Ir", "Ir", "Ir", "Ir", "Ir", "Ir", "Ir", "Ir", "Ir", "Ir", "Ir", "Ir", "Ir", "Ir", "Ir", "Ir", "Ir", "Ir", "Ir", "Ir", "Ir", "Ir", "Ir", "Ir", "Ir", "Ir", "Ir", "Ir", "Ir", "Ir", "Ir", "Ir", "Ir", "Ir", "Ir", "Ir", "Ir", "Ir", "Ir", "Ir", "Ir", "Ir", "Ir", "Ir", "Ir", "Ir", "Ir", "Ir", "Ir", "Ir", "Ir", "Ir", "Ir", "Ir", "Ir", "Ir", "Ir", "Ir", "Ir", "Ir", "Ir", "Ir", "Ir", "Ir", "Ir", "Ir", "Ir", "Ir", "Ir", "Ir", "Ir", "Ir", "Ir", "Ir", "Ir", "Ir", "Ir"], "cell": [[8.154992, -2.718331, 0.0], [2.718331, 8.154992, 0.0], [0.0, 0.0, 19.742347]], "positions": [[7.865153, 2.603709, 15.983726], [2.440014, 2.573593, 15.983726], [2.449311, 5.312743, 15.682297], [10.6136, 5.333562, 15.983726], [7.906791, -0.133215, 15.983726], [9.245065, 3.939714, 17.816156], [3.808549, 3.967441, 17.816156], [6.512943, 1.235319, 17.816156], [1.090145, 1.235247, 17.852716], [9.259001, 1.235174, 17.816156], [10.582597, 5.306765, 0.010557], [7.879994, -0.102212, 0.010557], [7.89195, 2.572706, 0.010557], [2.471017, 2.60039, 0.010557], [2.449311, 5.312743, 0.010557], [1.090145, 1.235247, 1.910745], [9.259001, 1.235174, 1.947305], [9.245065, 3.939714, 1.947305], [3.808549, 3.967441, 1.947305], [6.512943, 1.235319, 1.947305], [2.440014, 2.573593, 3.779735], [2.449311, 5.312743, 4.081163], [5.176938, 2.615231, 3.779735], [7.906791, -0.133215, 3.779735], [7.865153, 2.603709, 3.779735], [8.723705, 2.317525, 13.650908], [2.726198, 3.432145, 13.650908], [10.327416, 4.47501, 13.650908], [7.04824, 0.152968, 13.650908], [1.090145, 1.235247, 13.952337], [2.449311, 5.312743, 11.781919], [4.632236, 3.692879, 11.818478], [6.787506, 2.059006, 11.818478], [8.984439, 0.411487, 11.818478], [8.421378, 4.214276, 11.818478], [7.088279, 0.161693, 9.88173], [1.090145, 1.235247, 9.88173], [8.683665, 2.308801, 9.88173], [2.734922, 3.392105, 9.88173], [10.318692, 4.51505, 9.88173], [8.984439, 0.411487, 7.944983], [2.984717, 1.495946, 7.944983], [2.449311, 5.312743, 7.981542], [4.632236, 3.692879, 7.944983], [6.787506, 2.059006, 7.944983], [2.726198, 3.432145, 6.112553], [10.327416, 4.47501, 6.112553], [7.04824, 0.152968, 6.112553], [1.090145, 1.235247, 5.811124], [8.723705, 2.317525, 6.112553], [2.428492, -0.114621, 15.983726], [7.876675, 5.291924, 15.983726], [5.167641, -0.123918, 15.682297], [5.176938, 2.615231, 15.983726], [5.188461, 5.303446, 15.983726], [3.808404, 1.221383, 17.816156], [6.526879, -1.46922, 17.816156], [3.794613, 6.671981, 17.816156], [6.526807, 3.953578, 17.852716], [6.540671, 6.671836, 17.816156], [5.145935, 2.588434, 0.010557], [5.161664, 5.334449, 0.010557], [2.455289, -0.145625, 0.010557], [7.907679, 5.318721, 0.010557], [5.167641, -0.123918, 0.010557], [6.526807, 3.953578, 1.910745], [6.540671, 6.671836, 1.947305], [3.808404, 1.221383, 1.947305], [6.526879, -1.46922, 1.947305], [3.794613, 6.671981, 1.947305], [7.876675, 5.291924, 3.779735], [5.167641, -0.123918, 4.081163], [10.6136, 5.333562, 3.779735], [5.188461, 5.303446, 3.779735], [2.428492, -0.114621, 3.779735], [3.287043, -0.400805, 13.650908], [8.162859, 6.150475, 13.650908], [4.890755, 1.75668, 13.650908], [4.329909, 5.58963, 13.650908], [6.526807, 3.953578, 13.952337], [5.167641, -0.123918, 11.781919], [7.350566, -1.743783, 11.818478], [4.069175, 7.495668, 11.818478], [6.266108, 5.848149, 11.818478], [2.984717, 1.495946, 11.818478], [4.369949, 5.598354, 9.88173], [6.526807, 3.953578, 9.88173], [3.247004, -0.40953, 9.88173], [8.171584, 6.110436, 9.88173], [4.88203, 1.796719, 9.88173], [6.266108, 5.848149, 7.944983], [8.421378, 4.214276, 7.944983], [5.167641, -0.123918, 7.981542], [7.350566, -1.743783, 7.944983], [4.069175, 7.495668, 7.944983], [8.162859, 6.150475, 6.112553], [4.890755, 1.75668, 6.112553], [4.329909, 5.58963, 6.112553], [6.526807, 3.953578, 5.811124], [3.287043, -0.400805, 6.112553]]}}, {"cell": "Σ5(100) twist boundary with one Ta", "site": "in place of one Ir, 0.1 Å from site 3, with like sites only 2.70 Å apart, 12 neighbours at 2.65–2.81 Å and the next at 3.78", "energy_from_the_grain_eV": -0.282, "k_mesh": [4, 4, 2], "energy_eV": -1192857.7983068232, "stress_GPa": [[0.2953, -0.0561, -0.2573], [-0.0561, 0.3919, -0.2338], [-0.2573, -0.2338, -0.5029]], "total_site_moment_bohr_magnetons": 0.0, "start_made_by": "relaxation in the learned potential PET-OMat", "start_angstrom": {"symbols": ["Ir", "Ir", "Ir", "Ir", "Ir", "Ir", "Ir", "Ir", "Ir", "Ir", "Ir", "Ir", "Ir", "Ir", "Ir", "Ir", "Ir", "Ir", "Ir", "Ir", "Ir", "Ir", "Ir", "Ir", "Ir", "Ir", "Ir", "Ir", "Ir", "Ir", "Ir", "Ir", "Ta", "Ir", "Ir", "Ir", "Ir", "Ir", "Ir", "Ir", "Ir", "Ir", "Ir", "Ir", "Ir", "Ir", "Ir", "Ir", "Ir", "Ir", "Ir", "Ir", "Ir", "Ir", "Ir", "Ir", "Ir", "Ir", "Ir", "Ir", "Ir", "Ir", "Ir", "Ir", "Ir", "Ir", "Ir", "Ir", "Ir", "Ir", "Ir", "Ir", "Ir", "Ir", "Ir", "Ir", "Ir", "Ir", "Ir", "Ir", "Ir", "Ir", "Ir", "Ir", "Ir", "Ir", "Ir", "Ir", "Ir", "Ir", "Ir", "Ir", "Ir", "Ir", "Ir", "Ir", "Ir", "Ir", "Ir", "Ir"], "cell": [[8.154992, -2.718331, 0.0], [2.718331, 8.154992, 0.0], [0.0, 0.0, 19.742347]], "positions": [[7.872909, 2.622391, 15.989441], [2.454646, 2.586194, 15.990721], [2.482321, 5.330959, 15.735517], [10.625723, 5.354483, 15.986815], [7.927638, -0.107542, 16.001384], [9.257576, 3.955221, 17.820032], [3.82251, 3.979866, 17.823218], [6.524791, 1.250596, 17.822521], [1.104748, 1.251733, 17.860825], [9.273473, 1.254838, 17.822375], [10.596031, 5.319496, 0.016777], [7.889807, -0.089432, 0.015872], [7.902449, 2.586214, 0.014873], [2.483288, 2.614717, 0.016522], [2.46163, 5.326565, 0.017909], [1.099341, 1.248472, 1.914593], [9.268296, 1.247407, 1.951669], [9.254719, 3.950155, 1.950536], [3.819399, 3.978921, 1.951975], [6.523944, 1.246869, 1.952829], [2.450268, 2.585292, 3.77891], [2.45265, 5.325721, 4.083884], [5.186223, 2.625924, 3.785042], [7.917871, -0.122589, 3.786412], [7.873947, 2.614992, 3.781995], [8.733003, 2.313654, 13.66558], [2.709763, 3.436619, 13.651311], [10.320056, 4.481085, 13.658657], [7.033593, 0.092655, 13.666905], [1.096693, 1.240937, 13.957661], [2.405431, 5.324043, 11.783042], [4.619485, 3.68124, 11.834088], [6.763704, 2.052394, 11.874889], [8.96714, 0.413222, 11.823958], [8.412822, 4.199205, 11.82589], [7.078998, 0.158336, 9.882125], [1.081587, 1.229964, 9.881031], [8.67211, 2.301672, 9.870163], [2.727159, 3.383841, 9.888667], [10.306187, 4.511266, 9.879797], [8.971543, 0.40595, 7.948156], [2.951714, 1.489994, 7.925558], [2.458866, 5.306682, 7.972856], [4.625084, 3.684408, 7.94904], [6.779194, 2.05494, 7.943359], [2.71963, 3.430542, 6.113109], [10.32117, 4.475709, 6.111673], [7.041316, 0.149038, 6.114872], [1.093994, 1.237067, 5.815111], [8.718896, 2.314944, 6.115195], [2.440896, -0.097986, 15.991248], [7.890462, 5.30931, 15.992745], [5.179548, -0.113396, 15.693874], [5.195156, 2.632702, 15.991361], [5.198036, 5.324013, 15.995105], [3.822231, 1.235189, 17.82254], [6.540555, -1.455418, 17.822673], [3.806594, 6.688925, 17.822394], [6.5406, 3.97525, 17.859331], [6.554149, 6.68858, 17.821939], [5.158621, 2.603089, 0.015977], [5.172178, 5.348517, 0.018107], [2.466063, -0.132471, 0.015404], [7.920296, 5.334036, 0.016914], [5.179912, -0.109674, 0.017597], [6.536951, 3.965364, 1.914517], [6.550285, 6.684656, 1.951975], [3.81977, 1.23353, 1.951168], [6.536581, -1.457906, 1.953097], [3.804741, 6.683939, 1.951812], [7.885713, 5.300735, 3.780321], [5.17277, -0.114279, 4.080537], [10.623642, 5.344779, 3.783659], [5.19712, 5.314879, 3.78541], [2.438158, -0.102276, 3.778741], [3.27269, -0.431767, 13.650125], [8.141714, 6.132299, 13.641375], [4.842745, 1.727803, 13.683858], [4.303389, 5.582412, 13.659289], [6.513378, 3.968208, 13.941799], [5.156636, -0.131928, 11.782854], [7.357867, -1.727561, 11.81951], [4.058203, 7.487001, 11.819347], [6.239949, 5.805495, 11.821884], [2.998578, 1.474985, 11.824741], [4.356042, 5.587655, 9.887169], [6.515281, 3.945669, 9.87805], [3.237699, -0.418855, 9.884516], [8.16392, 6.106265, 9.888233], [4.877074, 1.787037, 9.886401], [6.259938, 5.859764, 7.939937], [8.410323, 4.209748, 7.946106], [5.158977, -0.125509, 7.983889], [7.346442, -1.768176, 7.92933], [4.064491, 7.484857, 7.94766], [8.156747, 6.149315, 6.11253], [4.880455, 1.753281, 6.112826], [4.320165, 5.583148, 6.114248], [6.521187, 3.953597, 5.815508], [3.282238, -0.414302, 6.110537]]}, "relaxed_by_dft_angstrom": {"symbols": ["Ir", "Ir", "Ir", "Ir", "Ir", "Ir", "Ir", "Ir", "Ir", "Ir", "Ir", "Ir", "Ir", "Ir", "Ir", "Ir", "Ir", "Ir", "Ir", "Ir", "Ir", "Ir", "Ir", "Ir", "Ir", "Ir", "Ir", "Ir", "Ir", "Ir", "Ir", "Ir", "Ta", "Ir", "Ir", "Ir", "Ir", "Ir", "Ir", "Ir", "Ir", "Ir", "Ir", "Ir", "Ir", "Ir", "Ir", "Ir", "Ir", "Ir", "Ir", "Ir", "Ir", "Ir", "Ir", "Ir", "Ir", "Ir", "Ir", "Ir", "Ir", "Ir", "Ir", "Ir", "Ir", "Ir", "Ir", "Ir", "Ir", "Ir", "Ir", "Ir", "Ir", "Ir", "Ir", "Ir", "Ir", "Ir", "Ir", "Ir", "Ir", "Ir", "Ir", "Ir", "Ir", "Ir", "Ir", "Ir", "Ir", "Ir", "Ir", "Ir", "Ir", "Ir", "Ir", "Ir", "Ir", "Ir", "Ir", "Ir"], "cell": [[8.154992, -2.718331, 0.0], [2.718331, 8.154992, 0.0], [0.0, 0.0, 19.742347]], "positions": [[7.882607, 2.624433, 15.992843], [2.462996, 2.586718, 15.988463], [2.485608, 5.334684, 15.722336], [10.628154, 5.354823, 15.985372], [7.931626, -0.100011, 16.00139], [9.260869, 3.957275, 17.819726], [3.8258, 3.983853, 17.822038], [6.527719, 1.254536, 17.823226], [1.108369, 1.253426, 17.857866], [9.279095, 1.255629, 17.823056], [10.599871, 5.321794, 0.015455], [7.89454, -0.087106, 0.015173], [7.904876, 2.588283, 0.01479], [2.486389, 2.616132, 0.015889], [2.463667, 5.328262, 0.016216], [1.102826, 1.250712, 1.914156], [9.271773, 1.250407, 1.953584], [9.257943, 3.953167, 1.95003], [3.8224, 3.980415, 1.952683], [6.526642, 1.249781, 1.951174], [2.454241, 2.588805, 3.778513], [2.453565, 5.327229, 4.079737], [5.188796, 2.626437, 3.785807], [7.917847, -0.118639, 3.786086], [7.876071, 2.617605, 3.782252], [8.731119, 2.310452, 13.668948], [2.705577, 3.430534, 13.648686], [10.31751, 4.481393, 13.656588], [7.032653, 0.091836, 13.669375], [1.089928, 1.235287, 13.95591], [2.39651, 5.322015, 11.783527], [4.617488, 3.67474, 11.832813], [6.757284, 2.052746, 11.897136], [8.967253, 0.41499, 11.824398], [8.403455, 4.195327, 11.824216], [7.072616, 0.160448, 9.883298], [1.079115, 1.228317, 9.881043], [8.663814, 2.299231, 9.869978], [2.7254, 3.381056, 9.885484], [10.300975, 4.512473, 9.879998], [8.967476, 0.404226, 7.950234], [2.9501, 1.491141, 7.927534], [2.457342, 5.304974, 7.971395], [4.624071, 3.683236, 7.948416], [6.776642, 2.053305, 7.946202], [2.717257, 3.426001, 6.114689], [10.319474, 4.478367, 6.110576], [7.041836, 0.144661, 6.115974], [1.093359, 1.231969, 5.809247], [8.717067, 2.31222, 6.117637], [2.442017, -0.097821, 15.98787], [7.893587, 5.310308, 15.992152], [5.179939, -0.114653, 15.700716], [5.199688, 2.634551, 15.993031], [5.200031, 5.325091, 15.993141], [3.825437, 1.233569, 17.81972], [6.5448, -1.450549, 17.820391], [3.809119, 6.691723, 17.821937], [6.547651, 3.977074, 17.859618], [6.558806, 6.689354, 17.820562], [5.159675, 2.605187, 0.01324], [5.174841, 5.349818, 0.016824], [2.469447, -0.13145, 0.01472], [7.924434, 5.336994, 0.017487], [5.183273, -0.107416, 0.015962], [6.539275, 3.968265, 1.915087], [6.552993, 6.686582, 1.950992], [3.823902, 1.235657, 1.950901], [6.539545, -1.456214, 1.951883], [3.806211, 6.685524, 1.950141], [7.887712, 5.303514, 3.780601], [5.175301, -0.112504, 4.084296], [10.626291, 5.345333, 3.782602], [5.197738, 5.319644, 3.785856], [2.442387, -0.098682, 3.7763], [3.264496, -0.435463, 13.648488], [8.144434, 6.131098, 13.642914], [4.83501, 1.725072, 13.692221], [4.29667, 5.582084, 13.657849], [6.505213, 3.967432, 13.937141], [5.159047, -0.132716, 11.784862], [7.352633, -1.723075, 11.818001], [4.053859, 7.483581, 11.817522], [6.244054, 5.79692, 11.826142], [2.999376, 1.472775, 11.824243], [4.352743, 5.586052, 9.890677], [6.51133, 3.935095, 9.881073], [3.234189, -0.425684, 9.88269], [8.158815, 6.100483, 9.88673], [4.877437, 1.78251, 9.886533], [6.257931, 5.858792, 7.936173], [8.405441, 4.206576, 7.945143], [5.1559, -0.12424, 7.983156], [7.341512, -1.769585, 7.931933], [4.061138, 7.483663, 7.950488], [8.156596, 6.147925, 6.114232], [4.877933, 1.752762, 6.112014], [4.317663, 5.585139, 6.114036], [6.519807, 3.952282, 5.823101], [3.275556, -0.416575, 6.110955]]}}, {"cell": "Σ5(100) twist boundary with one Ta", "site": "in place of one Ir, 0.1 Å from site 2, 12 neighbours at 2.75–2.84 Å and the next at 3.81", "energy_from_the_grain_eV": -0.168, "k_mesh": [4, 4, 2], "energy_eV": -1192857.6807165435, "stress_GPa": [[0.5502, 0.0, -0.0], [0.0, 0.5502, 0.0], [-0.0, 0.0, -0.8733]], "total_site_moment_bohr_magnetons": 0.0, "start_made_by": "relaxation in the learned potential PET-OMat", "start_angstrom": {"symbols": ["Ir", "Ir", "Ir", "Ir", "Ir", "Ir", "Ir", "Ir", "Ir", "Ir", "Ir", "Ir", "Ir", "Ir", "Ir", "Ir", "Ir", "Ir", "Ir", "Ir", "Ir", "Ir", "Ir", "Ir", "Ir", "Ir", "Ir", "Ir", "Ir", "Ir", "Ir", "Ir", "Ir", "Ir", "Ir", "Ir", "Ir", "Ir", "Ir", "Ir", "Ir", "Ir", "Ir", "Ir", "Ir", "Ir", "Ir", "Ir", "Ta", "Ir", "Ir", "Ir", "Ir", "Ir", "Ir", "Ir", "Ir", "Ir", "Ir", "Ir", "Ir", "Ir", "Ir", "Ir", "Ir", "Ir", "Ir", "Ir", "Ir", "Ir", "Ir", "Ir", "Ir", "Ir", "Ir", "Ir", "Ir", "Ir", "Ir", "Ir", "Ir", "Ir", "Ir", "Ir", "Ir", "Ir", "Ir", "Ir", "Ir", "Ir", "Ir", "Ir", "Ir", "Ir", "Ir", "Ir", "Ir", "Ir", "Ir", "Ir"], "cell": [[8.154992, -2.718331, 0.0], [2.718331, 8.154992, 0.0], [0.0, 0.0, 19.742347]], "positions": [[7.866419, 2.607957, 15.987526], [2.441114, 2.576134, 15.98699], [2.450028, 5.316212, 15.687684], [10.613934, 5.337959, 15.98699], [7.908437, -0.129364, 15.98699], [9.244397, 3.945988, 17.819279], [3.810652, 3.968105, 17.819279], [6.516465, 1.240174, 17.819279], [1.090862, 1.238716, 17.854714], [9.260581, 1.239226, 17.817066], [10.582381, 5.310068, 0.011556], [7.880545, -0.09781, 0.011556], [7.896128, 2.57878, 0.010535], [2.472668, 2.604025, 0.011556], [2.450028, 5.316212, 0.008205], [1.090862, 1.238716, 1.905934], [9.258209, 1.237665, 1.948477], [9.231497, 3.928276, 1.93393], [3.823552, 3.985816, 1.93393], [6.498754, 1.253073, 1.93393], [2.430277, 2.577509, 3.768754], [2.450028, 5.316212, 4.090107], [5.170914, 2.619446, 3.782084], [7.907062, -0.140201, 3.768754], [7.865123, 2.600436, 3.782084], [8.721814, 2.318753, 13.656929], [2.72671, 3.437665, 13.657783], [10.328338, 4.476428, 13.657783], [7.046906, 0.156231, 13.657783], [1.090862, 1.238716, 13.955754], [2.450028, 5.316212, 11.790705], [4.632064, 3.697056, 11.827853], [6.787515, 2.061585, 11.827853], [8.98593, 0.415369, 11.825081], [8.422984, 4.217037, 11.827853], [7.093596, 0.166035, 9.890646], [1.090862, 1.238716, 9.895362], [8.684008, 2.333645, 9.906214], [2.736512, 3.390973, 9.890646], [10.318536, 4.523119, 9.890646], [8.986646, 0.405062, 7.951089], [2.97554, 1.497926, 7.951089], [2.450028, 5.316212, 7.990192], [4.629185, 3.699613, 7.954755], [6.784958, 2.058706, 7.954755], [2.729239, 3.443147, 6.1184], [10.325809, 4.470946, 6.1184], [7.041424, 0.15876, 6.1184], [1.090862, 1.238716, 5.871435], [8.712294, 2.29717, 6.11555], [2.428281, -0.111535, 15.98699], [7.876612, 5.295941, 15.987526], [5.168358, -0.12045, 15.687684], [5.178435, 2.61815, 15.987526], [5.188629, 5.306135, 15.987526], [3.809704, 1.22399, 17.817066], [6.527013, -1.464889, 17.817066], [3.794467, 6.674866, 17.817066], [6.527524, 3.957046, 17.851394], [6.538583, 6.673919, 17.819279], [5.149257, 2.588442, 0.010535], [5.15892, 5.335312, 0.010535], [2.456172, -0.14309, 0.011556], [7.905791, 5.325651, 0.010535], [5.168358, -0.12045, 0.008205], [6.527524, 3.957046, 1.91699], [6.556294, 6.66102, 1.93393], [3.808144, 1.226362, 1.948477], [6.528573, -1.467261, 1.948477], [3.796839, 6.676427, 1.948477], [7.884133, 5.294645, 3.782084], [5.168358, -0.12045, 4.090107], [10.624771, 5.336584, 3.768754], [5.189925, 5.313657, 3.782084], [2.429656, -0.100698, 3.768754], [3.289812, -0.39713, 13.657783], [8.165816, 6.151335, 13.656929], [4.889232, 1.762757, 13.656929], [4.333234, 5.59534, 13.656929], [6.527524, 3.957046, 13.961969], [5.168358, -0.12045, 11.790705], [7.35087, -1.73954, 11.825081], [4.069118, 7.498724, 11.825081], [6.267533, 5.852507, 11.827853], [2.985848, 1.498641, 11.825081], [4.37104, 5.580448, 9.906214], [6.527524, 3.957046, 9.89247], [3.243121, -0.406935, 9.890646], [8.150926, 6.113532, 9.906214], [4.904122, 1.800561, 9.906214], [6.27009, 5.855386, 7.954755], [8.425863, 4.214479, 7.954755], [5.168358, -0.12045, 7.990192], [7.361178, -1.738825, 7.951089], [4.068402, 7.509031, 7.951089], [8.1874, 6.141815, 6.11555], [4.867648, 1.772276, 6.11555], [4.342754, 5.616923, 6.11555], [6.527524, 3.957046, 5.813754], [3.295294, -0.39966, 6.1184]]}, "relaxed_by_dft_angstrom": {"symbols": ["Ir", "Ir", "Ir", "Ir", "Ir", "Ir", "Ir", "Ir", "Ir", "Ir", "Ir", "Ir", "Ir", "Ir", "Ir", "Ir", "Ir", "Ir", "Ir", "Ir", "Ir", "Ir", "Ir", "Ir", "Ir", "Ir", "Ir", "Ir", "Ir", "Ir", "Ir", "Ir", "Ir", "Ir", "Ir", "Ir", "Ir", "Ir", "Ir", "Ir", "Ir", "Ir", "Ir", "Ir", "Ir", "Ir", "Ir", "Ir", "Ta", "Ir", "Ir", "Ir", "Ir", "Ir", "Ir", "Ir", "Ir", "Ir", "Ir", "Ir", "Ir", "Ir", "Ir", "Ir", "Ir", "Ir", "Ir", "Ir", "Ir", "Ir", "Ir", "Ir", "Ir", "Ir", "Ir", "Ir", "Ir", "Ir", "Ir", "Ir", "Ir", "Ir", "Ir", "Ir", "Ir", "Ir", "Ir", "Ir", "Ir", "Ir", "Ir", "Ir", "Ir", "Ir", "Ir", "Ir", "Ir", "Ir", "Ir", "Ir"], "cell": [[8.154992, -2.718331, 0.0], [2.718331, 8.154992, 0.0], [0.0, 0.0, 19.742347]], "positions": [[7.868628, 2.608011, 15.989507], [2.442728, 2.575605, 15.985994], [2.450028, 5.316212, 15.687589], [10.61232, 5.338488, 15.985994], [7.908965, -0.12775, 15.985994], [9.24537, 3.945467, 17.819064], [3.809678, 3.968625, 17.819064], [6.515945, 1.2392, 17.819064], [1.090863, 1.238716, 17.852935], [9.260878, 1.238743, 17.817427], [10.582829, 5.310908, 0.011814], [7.881386, -0.098258, 0.011814], [7.895028, 2.576825, 0.009992], [2.472219, 2.603184, 0.011814], [2.450028, 5.316212, 0.010942], [1.090863, 1.238716, 1.912998], [9.261257, 1.241458, 1.94966], [9.232317, 3.932681, 1.933361], [3.822731, 3.981411, 1.933361], [6.503159, 1.252253, 1.933361], [2.432129, 2.578473, 3.767087], [2.450028, 5.316212, 4.091436], [5.176497, 2.617442, 3.783571], [7.906097, -0.138349, 3.767087], [7.867129, 2.606019, 3.783571], [8.721446, 2.321356, 13.657615], [2.726335, 3.437504, 13.656249], [10.328713, 4.476588, 13.656249], [7.047066, 0.155857, 13.656249], [1.090863, 1.238716, 13.958038], [2.450028, 5.316212, 11.788744], [4.633371, 3.694002, 11.828605], [6.790568, 2.062893, 11.828605], [8.986323, 0.415674, 11.82411], [8.421677, 4.220091, 11.828605], [7.091516, 0.167913, 9.889244], [1.090863, 1.238716, 9.899129], [8.684515, 2.333749, 9.905666], [2.738391, 3.393054, 9.889244], [10.316657, 4.521039, 9.889244], [8.989712, 0.402115, 7.952036], [2.972592, 1.494858, 7.952036], [2.450028, 5.316212, 7.986627], [4.627508, 3.704053, 7.951641], [6.780518, 2.05703, 7.951641], [2.724614, 3.438555, 6.117192], [10.330434, 4.475538, 6.117192], [7.046016, 0.154136, 6.117192], [1.090863, 1.238716, 5.87608], [8.707347, 2.287691, 6.116866], [2.427752, -0.113149, 15.985994], [7.876559, 5.29815, 15.989507], [5.168359, -0.12045, 15.687589], [5.178489, 2.615942, 15.989507], [5.18642, 5.306082, 15.989507], [3.809221, 1.223693, 17.817427], [6.527496, -1.464592, 17.817427], [3.79417, 6.67535, 17.817427], [6.527524, 3.957046, 17.850955], [6.539103, 6.674893, 17.819064], [5.147303, 2.589542, 0.009992], [5.16002, 5.337267, 0.009992], [2.455331, -0.142641, 0.011814], [7.907745, 5.32455, 0.009992], [5.168359, -0.12045, 0.010942], [6.527524, 3.957046, 1.911808], [6.551889, 6.661839, 1.933361], [3.811935, 1.223314, 1.94966], [6.524782, -1.464213, 1.94966], [3.793791, 6.672635, 1.94966], [7.878551, 5.296651, 3.783571], [5.168359, -0.12045, 4.091436], [10.622919, 5.335619, 3.767087], [5.187919, 5.308073, 3.783571], [2.43062, -0.102551, 3.767087], [3.289651, -0.396757, 13.656249], [8.163215, 6.150968, 13.657615], [4.891833, 1.763124, 13.657615], [4.333602, 5.592737, 13.657615], [6.527524, 3.957046, 13.96663], [5.168359, -0.12045, 11.788744], [7.350565, -1.739146, 11.82411], [4.068725, 7.498419, 11.82411], [6.26448, 5.851199, 11.828605], [2.986152, 1.498247, 11.82411], [4.370533, 5.580344, 9.905666], [6.527524, 3.957046, 9.891404], [3.245201, -0.408812, 9.889244], [8.150822, 6.114037, 9.905666], [4.904226, 1.800055, 9.905666], [6.27453, 5.857063, 7.951641], [8.42754, 4.21004, 7.951641], [5.168359, -0.12045, 7.986627], [7.364125, -1.735757, 7.952036], [4.065336, 7.511978, 7.952036], [8.196879, 6.136869, 6.116866], [4.858169, 1.777223, 6.116866], [4.347701, 5.626401, 6.116866], [6.527524, 3.957046, 5.81809], [3.290701, -0.395036, 6.117192]]}}, {"cell": "Σ5(100) twist boundary with one Ta", "site": "in place of one Ir, 0.1 Å from site 1, with like sites only 2.50 Å apart, 10 neighbours at 2.51–2.76 Å and the next at 3.34", "energy_from_the_grain_eV": 0.182, "k_mesh": [4, 4, 2], "energy_eV": -1192857.3325376075, "stress_GPa": [[0.3716, -0.0416, -0.1188], [-0.0416, 0.4904, -0.4364], [-0.1188, -0.4364, -0.7147]], "total_site_moment_bohr_magnetons": 0.0, "start_made_by": "relaxation in the learned potential PET-OMat", "start_angstrom": {"symbols": ["Ir", "Ir", "Ir", "Ir", "Ir", "Ir", "Ir", "Ir", "Ir", "Ir", "Ir", "Ir", "Ir", "Ir", "Ir", "Ir", "Ir", "Ir", "Ir", "Ir", "Ir", "Ir", "Ir", "Ir", "Ir", "Ir", "Ir", "Ir", "Ir", "Ir", "Ir", "Ir", "Ir", "Ir", "Ir", "Ir", "Ir", "Ir", "Ir", "Ir", "Ir", "Ir", "Ir", "Ir", "Ir", "Ir", "Ir", "Ta", "Ir", "Ir", "Ir", "Ir", "Ir", "Ir", "Ir", "Ir", "Ir", "Ir", "Ir", "Ir", "Ir", "Ir", "Ir", "Ir", "Ir", "Ir", "Ir", "Ir", "Ir", "Ir", "Ir", "Ir", "Ir", "Ir", "Ir", "Ir", "Ir", "Ir", "Ir", "Ir", "Ir", "Ir", "Ir", "Ir", "Ir", "Ir", "Ir", "Ir", "Ir", "Ir", "Ir", "Ir", "Ir", "Ir", "Ir", "Ir", "Ir", "Ir", "Ir", "Ir"], "cell": [[8.154992, -2.718331, 0.0], [2.718331, 8.154992, 0.0], [0.0, 0.0, 19.742347]], "positions": [[7.86566, 2.59147, 15.988798], [2.439777, 2.565327, 15.985698], [2.451592, 5.310945, 15.687117], [10.615338, 5.326419, 15.992441], [7.90907, -0.144041, 15.989478], [9.246445, 3.927806, 17.817263], [3.809275, 3.958559, 17.817608], [6.512692, 1.222866, 17.820177], [1.091079, 1.222203, 17.857464], [9.259188, 1.223176, 17.820667], [10.581671, 5.289879, 0.011668], [7.882285, -0.116203, 0.014652], [7.893953, 2.55973, 0.015371], [2.471915, 2.589513, 0.009845], [2.451449, 5.29879, 0.012689], [1.116856, 1.195162, 1.892032], [9.27417, 1.233663, 1.941339], [9.243783, 3.92608, 1.957389], [3.810661, 3.95077, 1.953256], [6.510446, 1.218244, 1.938475], [2.43464, 2.558348, 3.791879], [2.445742, 5.316478, 4.079832], [5.177516, 2.59502, 3.775983], [7.907395, -0.162323, 3.716858], [7.855157, 2.563067, 3.800137], [8.725583, 2.333483, 13.657463], [2.723722, 3.447905, 13.657964], [10.331226, 4.493058, 13.655669], [7.050057, 0.170065, 13.661231], [1.094099, 1.243945, 13.958974], [2.446968, 5.335152, 11.791271], [4.625868, 3.706963, 11.826359], [6.788438, 2.077661, 11.825941], [8.984546, 0.429465, 11.823952], [8.419906, 4.232209, 11.832726], [7.090351, 0.181323, 9.888595], [1.083143, 1.259171, 9.886975], [8.681839, 2.327078, 9.892155], [2.756737, 3.416797, 9.905095], [10.321549, 4.512025, 9.91869], [8.979748, 0.442579, 7.955675], [2.981472, 1.516714, 7.956725], [2.453514, 5.34949, 8.000321], [4.627085, 3.707859, 7.948376], [6.785896, 2.083448, 7.951543], [2.696222, 3.4718, 6.113701], [10.342791, 4.523235, 6.125043], [7.043652, 0.211952, 6.047736], [1.088008, 1.253333, 5.833636], [8.751684, 2.367461, 6.134714], [2.429524, -0.125266, 15.987991], [7.88006, 5.281788, 15.98478], [5.170603, -0.127364, 15.688796], [5.176964, 2.605839, 15.991534], [5.192764, 5.292277, 15.985946], [3.809022, 1.210789, 17.817427], [6.526872, -1.480731, 17.821221], [3.795107, 6.657173, 17.817132], [6.5278, 3.940351, 17.854164], [6.539195, 6.659195, 17.818531], [5.144596, 2.576328, 0.011318], [5.162743, 5.316997, 0.013238], [2.458417, -0.161977, 0.007416], [7.904362, 5.299718, 0.008841], [5.166274, -0.140138, 0.011463], [6.529419, 3.931253, 1.918503], [6.528317, 6.645146, 1.93957], [3.805892, 1.2077, 1.951179], [6.515305, -1.495337, 1.933773], [3.792389, 6.653986, 1.954895], [7.870516, 5.277267, 3.785539], [5.166311, -0.140845, 4.068989], [10.610407, 5.332932, 3.777148], [5.189108, 5.284829, 3.787225], [2.430172, -0.133657, 3.786201], [3.293288, -0.385299, 13.65623], [8.164427, 6.167809, 13.661686], [4.889237, 1.772082, 13.655816], [4.331158, 5.606195, 13.661391], [6.526527, 3.960633, 13.953253], [5.170885, -0.103324, 11.788655], [7.351738, -1.725652, 11.826525], [4.077401, 7.518699, 11.826711], [6.270518, 5.861849, 11.827545], [2.984312, 1.51277, 11.827975], [4.37312, 5.620256, 9.89538], [6.528501, 4.00128, 9.913285], [3.231775, -0.387675, 9.905887], [8.183869, 6.138179, 9.88807], [4.887877, 1.818059, 9.886991], [6.269381, 5.864948, 7.965139], [8.429116, 4.24652, 7.961475], [5.182777, -0.099406, 7.990594], [7.360509, -1.695704, 7.92591], [4.076324, 7.522032, 7.956321], [8.148837, 6.165131, 6.118356], [4.8629, 1.775229, 6.119448], [4.334275, 5.609219, 6.120153], [6.514736, 3.921653, 5.819611], [3.304982, -0.397451, 6.121644]]}, "relaxed_by_dft_angstrom": {"symbols": ["Ir", "Ir", "Ir", "Ir", "Ir", "Ir", "Ir", "Ir", "Ir", "Ir", "Ir", "Ir", "Ir", "Ir", "Ir", "Ir", "Ir", "Ir", "Ir", "Ir", "Ir", "Ir", "Ir", "Ir", "Ir", "Ir", "Ir", "Ir", "Ir", "Ir", "Ir", "Ir", "Ir", "Ir", "Ir", "Ir", "Ir", "Ir", "Ir", "Ir", "Ir", "Ir", "Ir", "Ir", "Ir", "Ir", "Ir", "Ta", "Ir", "Ir", "Ir", "Ir", "Ir", "Ir", "Ir", "Ir", "Ir", "Ir", "Ir", "Ir", "Ir", "Ir", "Ir", "Ir", "Ir", "Ir", "Ir", "Ir", "Ir", "Ir", "Ir", "Ir", "Ir", "Ir", "Ir", "Ir", "Ir", "Ir", "Ir", "Ir", "Ir", "Ir", "Ir", "Ir", "Ir", "Ir", "Ir", "Ir", "Ir", "Ir", "Ir", "Ir", "Ir", "Ir", "Ir", "Ir", "Ir", "Ir", "Ir", "Ir"], "cell": [[8.154992, -2.718331, 0.0], [2.718331, 8.154992, 0.0], [0.0, 0.0, 19.742347]], "positions": [[7.863013, 2.584495, 15.985999], [2.435912, 2.562775, 15.986631], [2.451735, 5.304732, 15.688614], [10.613569, 5.322103, 15.992882], [7.903551, -0.150274, 15.991665], [9.24278, 3.922909, 17.815708], [3.804367, 3.954159, 17.816584], [6.508907, 1.217563, 17.819175], [1.088797, 1.216825, 17.858658], [9.254901, 1.218891, 17.821231], [10.577405, 5.285338, 0.01214], [7.877928, -0.121655, 0.016476], [7.890242, 2.55443, 0.015315], [2.467535, 2.585593, 0.012873], [2.446496, 5.294401, 0.014265], [1.112499, 1.190641, 1.896284], [9.273094, 1.226944, 1.941191], [9.238225, 3.922805, 1.95754], [3.807022, 3.948392, 1.953171], [6.501826, 1.214952, 1.937787], [2.433715, 2.555846, 3.792744], [2.445506, 5.305435, 4.082634], [5.171666, 2.591215, 3.776177], [7.887261, -0.159949, 3.710537], [7.852579, 2.552939, 3.798607], [8.72829, 2.339817, 13.655903], [2.731827, 3.447564, 13.659418], [10.332077, 4.494123, 13.657296], [7.055668, 0.177116, 13.662553], [1.100091, 1.246994, 13.954243], [2.454082, 5.334343, 11.794439], [4.634318, 3.711603, 11.828124], [6.792829, 2.084079, 11.824618], [8.98608, 0.434506, 11.824979], [8.424763, 4.237339, 11.830003], [7.094673, 0.187306, 9.889743], [1.087544, 1.264136, 9.887223], [8.688576, 2.330286, 9.8905], [2.761826, 3.421222, 9.904189], [10.326168, 4.516874, 9.920381], [8.986166, 0.445947, 7.95781], [2.98547, 1.519597, 7.957981], [2.454042, 5.355603, 7.998987], [4.632093, 3.716701, 7.947979], [6.786801, 2.092763, 7.94556], [2.694473, 3.477932, 6.111994], [10.347412, 4.531039, 6.124847], [7.059702, 0.208334, 6.046841], [1.080717, 1.271053, 5.838039], [8.74439, 2.378801, 6.13761], [2.425379, -0.13189, 15.986577], [7.877967, 5.278477, 15.98405], [5.167184, -0.132611, 15.686736], [5.173334, 2.600586, 15.993387], [5.18659, 5.287773, 15.989026], [3.805443, 1.204789, 17.816318], [6.523993, -1.486014, 17.822953], [3.79017, 6.65235, 17.818122], [6.524064, 3.934117, 17.852722], [6.535872, 6.653859, 17.818985], [5.138285, 2.569783, 0.009768], [5.158179, 5.312328, 0.012814], [2.45568, -0.168714, 0.007291], [7.897883, 5.291627, 0.008637], [5.160867, -0.146798, 0.008646], [6.524147, 3.925528, 1.917685], [6.526837, 6.639299, 1.9428], [3.800943, 1.197634, 1.951248], [6.507688, -1.49967, 1.933512], [3.789533, 6.649232, 1.958637], [7.865208, 5.266817, 3.787971], [5.172982, -0.147818, 4.063402], [10.601867, 5.325833, 3.772572], [5.187132, 5.279043, 3.789584], [2.423222, -0.130743, 3.794808], [3.297718, -0.377422, 13.657834], [8.167027, 6.171917, 13.66275], [4.892281, 1.780288, 13.652197], [4.338498, 5.612408, 13.661494], [6.530317, 3.968253, 13.954647], [5.178508, -0.096816, 11.787437], [7.355642, -1.721066, 11.826649], [4.076541, 7.524602, 11.832311], [6.274056, 5.870486, 11.829219], [2.99071, 1.518508, 11.824231], [4.379126, 5.625834, 9.8962], [6.534465, 4.00619, 9.910093], [3.233376, -0.383413, 9.90551], [8.184665, 6.144557, 9.887286], [4.892091, 1.823228, 9.88107], [6.27593, 5.871901, 7.961535], [8.43519, 4.249979, 7.965459], [5.185351, -0.097188, 7.990034], [7.369116, -1.695455, 7.925406], [4.080158, 7.530065, 7.952344], [8.158373, 6.170811, 6.114428], [4.865435, 1.780387, 6.120661], [4.335614, 5.618515, 6.119556], [6.511473, 3.920091, 5.827979], [3.319753, -0.396657, 6.114784]]}}], "run_times": ["r²SCAN equation of state in the DFT code (1 atoms): 7 s on 16 vCPUs (AMD EPYC).", "vibrations with the learned potential PET-OMat (108 atoms): 88 s on 16 vCPUs (AMD EPYC).", "search for sites, and vibrations, with the learned potential PET-OMat, 4 runs (88 to 108 atoms): 76 to 283 s each on 16 vCPUs (AMD EPYC).", "r²SCAN relaxation, 14 runs (88 to 108 atoms): 32 to 878 s each on 16 vCPUs (AMD EPYC, Intel Xeon).", "search for the boundary's structure with the learned potential PET-OMat, 3 runs (88 to 100 atoms): 63 to 69 s each on 16 vCPUs (AMD EPYC)."]}